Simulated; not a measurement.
{"material": "Bi in hcp Co at 600 K", "family": "solutes at the grain boundaries of liners, plugs and other chip metals", "design": {"metal": "hcp Co", "solute": "Bi", "kelvin": 600}, "subject": "A solute's segregation to high-angle grain boundaries of a metal", "method": "The DFT code: r²SCAN with PAW at 420 eV and Gaussian smearing of 0.2 eV, extrapolated to none, with spin where the host is Co, and a starting spin on solutes that may keep one. One solute lies in a crystal of 96 to 128 atoms, or at one of three high-angle boundaries in a periodic bicrystal of 80 to 112. The learned potential PET-OMat (or PET-MAD, for Ti, and for O and F in Co, Mo and W) picks up to four sites at each, and DFT relaxes them. The boundaries' widths, the harmonic vibrations and the thermal expansion come from such a potential. White and Coghlan's isotherm combines the sites. Each energy is corrected, from DFT's stress, for the strain that the cell would release if the grain could swell or the boundary widen. The boundary's stiffness is the potential's.", "check_against_measurements": {"summary": "No usable free energy of one solute was found measured in any of these metals, so the checks are on others. On fourteen pairs in Cu, Ni, Al, Pt and Nb, the change between two solutes was 0.28 eV off, against 0.46 for predicting no change, and on ten in Fe it was 0.55 against 0.35, mostly since P and S were 1.1 and 0.7 eV too strong, with nearly every large change in the right direction. The measured values were about 0.6 of ours, so the error grows with the strength. Four pairs in hcp metals were checked, which is too few for a verdict. Ca and Y in Mg (−0.37 and −0.25 eV) were near the −0.32 and −0.27 that we derived from single boundaries' profiles (Mouhib 2024, whose own value from the peak is about −0.16, and Robson 2016). Co and Cr in Zr were too strong by 1.2 and 0.5 eV, against tracer diffusion's −0.07 and 0 (Corvalán Moya 2007), and the cause is unchecked. In an as-grown Ru film, which needn't be at equilibrium, one impurity that segregates in our calculation wasn't enriched at the boundaries (Wang and co-workers). Nothing checks the deepest site or the added volume, and the clean boundaries' energies, which the reports print, failed a check against hot metals, by threefold in W and Mo.", "properties": {"free energy of segregation to the boundaries": {"bar": "unchecked", "least_change_taken_as_resolved": "0.7 eV"}}, "failed": {"a clean boundary's energy": "an error in a change of 0.60 in the logarithm, against a bar of 0.30 and 0.50 for predicting no change"}}, "limits": "Three ordered boundaries stand for a polycrystal's. The sites fill independently, so solutes neither attract nor repel one another, beyond their own images 5 to 10 Å away. Whether the solute would dissolve or precipitate isn't tested. A site is set aside if the boundary rebuilds around it and stays so without the solute. In the small cell one grain can slide about 1 Å towards a solute. Such sites are kept, and their number is rough. A solute with no preference comes out near −0.05 eV, since the sites that are counted can make several monolayers. The boundaries in Ti, hcp Co and Au include twins or other boundaries of low energy, since some that are more general rebuild in the potential. r²SCAN in the DFT code gives hcp Co a fault of −75 mJ/m², against a measured 27 (Korner 1983), and magnetises Pd, which is held nonmagnetic here. The causes are unchecked. A solute with spin starts from one state in each cell, and no lower one is sought. In test cells of non-magnetic metals, of which only Cu's had a grain boundary, other starts lowered none by more than 0.13 eV, except Co in Au (0.7 eV). At the twist boundaries of Ti and hcp Co, the k-mesh lacks some of the cell's symmetry along its long axis, which the DFT code may warn of. The effect wasn't measured.", "values": [{"property": "volume that one dissolved atom adds", "value": 13.21, "unit": "Å³"}, {"property": "free energy of segregation to the boundaries", "value": -0.628, "unit": "eV"}, {"property": "segregation energy at the deepest site that was calculated", "value": -0.744, "unit": "eV"}], "free_energy_of_segregation_eV_by_kelvin": {"400": -0.628, "500": -0.628, "600": -0.628, "700": -0.629, "800": -0.629, "900": -0.63}, "report": "Co is hcp here, with a = 2.471 Å, c = 4.017 Å and a bulk modulus of 233 GPa, and is ferromagnetic, with 1.88 µB an atom.\nIn the grain, Bi (in place of one Co, 12 neighbours at 2.59–2.61 Å and the next at 3.50) changes the volume by +13.21 Å³, or +124% of one Co atom's. The learned potential PET-OMat relaxed that cell, and r²SCAN relaxed it further.\nThe energy to move one Bi from the grain to each site, without vibrations, so that a negative one attracts it. The learned potential PET-OMat picked and first relaxed these sites, and r²SCAN in the DFT code relaxed them further wherever its forces asked for that. A site's number names a place in that clean boundary, and is the same for every solute in this metal. Its count can take in other sites that are nearly alike.\n  (11-22) twin, clean 0.46 J/m² at 0 K:\n    -0.62 eV, counted as 19.8 sites/nm² (in place of one Co, 0.2 Å from site 1, with like sites only 2.31 Å apart, 11 neighbours at 2.52–2.78 Å and the next at 3.07)\n    -0.56 eV, counted as 9.9 sites/nm² (in place of one Co, 0.1 Å from site 3, with like sites only 2.48 Å apart, 12 neighbours at 2.61–2.70 Å and the next at 3.40)\n    -0.29 eV, counted as 19.8 sites/nm² (in place of one Co, 0.2 Å from site 2, with like sites only 2.46 Å apart, 12 neighbours at 2.54–2.76 Å and the next at 3.42)\n    Sites set aside, since the metal stayed rebuilt in the potential once the solute was gone: 2.\n  (10-13) twin, clean 0.31 J/m² at 0 K:\n    -0.74 eV, counted as 5.3 sites/nm² (in place of one Co, 0.0 Å from site 4, with like sites only 2.47 Å apart, 12 neighbours at 2.59–2.69 Å and the next at 3.49)\n    -0.27 eV, counted as 10.7 sites/nm² (in place of one Co, 0.1 Å from site 7, with like sites only 2.45 Å apart, 12 neighbours at 2.57–2.68 Å and the next at 3.43)\n    -0.24 eV, counted as 10.7 sites/nm² (in place of one Co, 0.1 Å from site 1, with like sites only 2.33 Å apart, 11 neighbours at 2.50–2.65 Å and the next at 3.35)\n  Σ7(0001) twist, clean 0.39 J/m² at 0 K:\n    -0.20 eV, counted as 16.2 sites/nm² (in place of one Co, 0.4 Å from site 1, with like sites only 2.26 Å apart, 10 neighbours at 2.47–2.61 Å and the next at 3.28)\n    +0.17 eV, counted as 5.4 sites/nm² (in place of one Co, 0.0 Å from site 3, 12 neighbours at 2.53–2.65 Å and the next at 3.48)\n    +0.20 eV, counted as 16.2 sites/nm² (in place of one Co, 0.0 Å from site 6, with like sites only 2.42 Å apart, 12 neighbours at 2.56–2.63 Å and the next at 3.47)\n    Sites set aside, since the metal stayed rebuilt in the potential once the solute was gone: 1.\nTo the three boundaries together, at 600 K and a quarter of a monolayer, the free energy of segregation is -0.63 eV. It would be -0.58 without the vibrations and thermal expansion, which are the learned potential's, on the structures that it relaxed.\nThe isotherm gives every solute a lone atom's energy, even on neighbouring sites. If only every second one could fill where like sites are marked as close, and no site but those listed, the free energy would be -0.54 eV.", "cells": [{"cell": "clean grain", "dft_version": "0.2.0", "k_mesh": [7, 7, 5], "energy_eV": -492626.2541884353, "stress_GPa": [[-0.0817, 0.0, -0.0], [0.0, -0.0817, -0.0], [-0.0, -0.0, -0.3744]], "total_site_moment_bohr_magnetons": 180.86, "start_made_by": "the ideal lattice", "start_angstrom": {"symbols": ["Co", "Co", "Co", "Co", "Co", "Co", "Co", "Co", "Co", "Co", "Co", "Co", "Co", "Co", "Co", "Co", "Co", "Co", "Co", "Co", "Co", "Co", "Co", "Co", "Co", "Co", "Co", "Co", "Co", "Co", "Co", "Co", "Co", "Co", "Co", "Co", "Co", "Co", "Co", "Co", "Co", "Co", "Co", "Co", "Co", "Co", "Co", "Co", "Co", "Co", "Co", "Co", "Co", "Co", "Co", "Co", "Co", "Co", "Co", "Co", "Co", "Co", "Co", "Co", "Co", "Co", "Co", "Co", "Co", "Co", "Co", "Co", "Co", "Co", "Co", "Co", "Co", "Co", "Co", "Co", "Co", "Co", "Co", "Co", "Co", "Co", "Co", "Co", "Co", "Co", "Co", "Co", "Co", "Co", "Co", "Co"], "cell": [[9.8848, 0.0, 0.0], [-4.9424, 8.560488, 0.0], [0.0, 0.0, 12.0507]], "positions": [[0.0, 0.0, 0.0], [0.0, 1.426748, 2.00845], [0.0, 0.0, 4.0169], [0.0, 1.426748, 6.02535], [0.0, 0.0, 8.0338], [0.0, 1.426748, 10.04225], [-1.2356, 2.140122, 0.0], [-1.2356, 3.56687, 2.00845], [-1.2356, 2.140122, 4.0169], [-1.2356, 3.56687, 6.02535], [-1.2356, 2.140122, 8.0338], [-1.2356, 3.56687, 10.04225], [-2.4712, 4.280244, 0.0], [-2.4712, 5.706992, 2.00845], [-2.4712, 4.280244, 4.0169], [-2.4712, 5.706992, 6.02535], [-2.4712, 4.280244, 8.0338], [-2.4712, 5.706992, 10.04225], [-3.7068, 6.420366, 0.0], [-3.7068, 7.847114, 2.00845], [-3.7068, 6.420366, 4.0169], [-3.7068, 7.847114, 6.02535], [-3.7068, 6.420366, 8.0338], [-3.7068, 7.847114, 10.04225], [2.4712, 0.0, 0.0], [2.4712, 1.426748, 2.00845], [2.4712, 0.0, 4.0169], [2.4712, 1.426748, 6.02535], [2.4712, 0.0, 8.0338], [2.4712, 1.426748, 10.04225], [1.2356, 2.140122, 0.0], [1.2356, 3.56687, 2.00845], [1.2356, 2.140122, 4.0169], [1.2356, 3.56687, 6.02535], [1.2356, 2.140122, 8.0338], [1.2356, 3.56687, 10.04225], [0.0, 4.280244, 0.0], [0.0, 5.706992, 2.00845], [0.0, 4.280244, 4.0169], [0.0, 5.706992, 6.02535], [0.0, 4.280244, 8.0338], [0.0, 5.706992, 10.04225], [-1.2356, 6.420366, 0.0], [-1.2356, 7.847114, 2.00845], [-1.2356, 6.420366, 4.0169], [-1.2356, 7.847114, 6.02535], [-1.2356, 6.420366, 8.0338], [-1.2356, 7.847114, 10.04225], [4.9424, 0.0, 0.0], [4.9424, 1.426748, 2.00845], [4.9424, 0.0, 4.0169], [4.9424, 1.426748, 6.02535], [4.9424, 0.0, 8.0338], [4.9424, 1.426748, 10.04225], [3.7068, 2.140122, 0.0], [3.7068, 3.56687, 2.00845], [3.7068, 2.140122, 4.0169], [3.7068, 3.56687, 6.02535], [3.7068, 2.140122, 8.0338], [3.7068, 3.56687, 10.04225], [2.4712, 4.280244, 0.0], [2.4712, 5.706992, 2.00845], [2.4712, 4.280244, 4.0169], [2.4712, 5.706992, 6.02535], [2.4712, 4.280244, 8.0338], [2.4712, 5.706992, 10.04225], [1.2356, 6.420366, 0.0], [1.2356, 7.847114, 2.00845], [1.2356, 6.420366, 4.0169], [1.2356, 7.847114, 6.02535], [1.2356, 6.420366, 8.0338], [1.2356, 7.847114, 10.04225], [7.4136, 0.0, 0.0], [7.4136, 1.426748, 2.00845], [7.4136, 0.0, 4.0169], [7.4136, 1.426748, 6.02535], [7.4136, 0.0, 8.0338], [7.4136, 1.426748, 10.04225], [6.178, 2.140122, 0.0], [6.178, 3.56687, 2.00845], [6.178, 2.140122, 4.0169], [6.178, 3.56687, 6.02535], [6.178, 2.140122, 8.0338], [6.178, 3.56687, 10.04225], [4.9424, 4.280244, 0.0], [4.9424, 5.706992, 2.00845], [4.9424, 4.280244, 4.0169], [4.9424, 5.706992, 6.02535], [4.9424, 4.280244, 8.0338], [4.9424, 5.706992, 10.04225], [3.7068, 6.420366, 0.0], [3.7068, 7.847114, 2.00845], [3.7068, 6.420366, 4.0169], [3.7068, 7.847114, 6.02535], [3.7068, 6.420366, 8.0338], [3.7068, 7.847114, 10.04225]]}, "relaxed_by_dft_angstrom": {"symbols": ["Co", "Co", "Co", "Co", "Co", "Co", "Co", "Co", "Co", "Co", "Co", "Co", "Co", "Co", "Co", "Co", "Co", "Co", "Co", "Co", "Co", "Co", "Co", "Co", "Co", "Co", "Co", "Co", "Co", "Co", "Co", "Co", "Co", "Co", "Co", "Co", "Co", "Co", "Co", "Co", "Co", "Co", "Co", "Co", "Co", "Co", "Co", "Co", "Co", "Co", "Co", "Co", "Co", "Co", "Co", "Co", "Co", "Co", "Co", "Co", "Co", "Co", "Co", "Co", "Co", "Co", "Co", "Co", "Co", "Co", "Co", "Co", "Co", "Co", "Co", "Co", "Co", "Co", "Co", "Co", "Co", "Co", "Co", "Co", "Co", "Co", "Co", "Co", "Co", "Co", "Co", "Co", "Co", "Co", "Co", "Co"], "cell": [[9.8848, 0.0, 0.0], [-4.9424, 8.560488, 0.0], [0.0, 0.0, 12.0507]], "positions": [[-0.0, 0.0, -0.0], [-0.0, 1.426748, 2.00845], [-0.0, 0.0, 4.0169], [-0.0, 1.426748, 6.02535], [-0.0, 0.0, 8.0338], [-0.0, 1.426748, 10.04225], [-1.2356, 2.140122, -0.0], [-1.2356, 3.56687, 2.00845], [-1.2356, 2.140122, 4.0169], [-1.2356, 3.56687, 6.02535], [-1.2356, 2.140122, 8.0338], [-1.2356, 3.56687, 10.04225], [-2.4712, 4.280244, -0.0], [-2.4712, 5.706992, 2.00845], [-2.4712, 4.280244, 4.0169], [-2.4712, 5.706992, 6.02535], [-2.4712, 4.280244, 8.0338], [-2.4712, 5.706992, 10.04225], [-3.7068, 6.420366, -0.0], [-3.7068, 7.847114, 2.00845], [-3.7068, 6.420366, 4.0169], [-3.7068, 7.847114, 6.02535], [-3.7068, 6.420366, 8.0338], [-3.7068, 7.847114, 10.04225], [2.4712, 0.0, -0.0], [2.4712, 1.426748, 2.00845], [2.4712, 0.0, 4.0169], [2.4712, 1.426748, 6.02535], [2.4712, 0.0, 8.0338], [2.4712, 1.426748, 10.04225], [1.2356, 2.140122, -0.0], [1.2356, 3.56687, 2.00845], [1.2356, 2.140122, 4.0169], [1.2356, 3.56687, 6.02535], [1.2356, 2.140122, 8.0338], [1.2356, 3.56687, 10.04225], [-0.0, 4.280244, -0.0], [-0.0, 5.706992, 2.00845], [-0.0, 4.280244, 4.0169], [-0.0, 5.706992, 6.02535], [-0.0, 4.280244, 8.0338], [-0.0, 5.706992, 10.04225], [-1.2356, 6.420366, -0.0], [-1.2356, 7.847114, 2.00845], [-1.2356, 6.420366, 4.0169], [-1.2356, 7.847114, 6.02535], [-1.2356, 6.420366, 8.0338], [-1.2356, 7.847114, 10.04225], [4.9424, 0.0, -0.0], [4.9424, 1.426748, 2.00845], [4.9424, 0.0, 4.0169], [4.9424, 1.426748, 6.02535], [4.9424, 0.0, 8.0338], [4.9424, 1.426748, 10.04225], [3.7068, 2.140122, -0.0], [3.7068, 3.56687, 2.00845], [3.7068, 2.140122, 4.0169], [3.7068, 3.56687, 6.02535], [3.7068, 2.140122, 8.0338], [3.7068, 3.56687, 10.04225], [2.4712, 4.280244, -0.0], [2.4712, 5.706992, 2.00845], [2.4712, 4.280244, 4.0169], [2.4712, 5.706992, 6.02535], [2.4712, 4.280244, 8.0338], [2.4712, 5.706992, 10.04225], [1.2356, 6.420366, -0.0], [1.2356, 7.847114, 2.00845], [1.2356, 6.420366, 4.0169], [1.2356, 7.847114, 6.02535], [1.2356, 6.420366, 8.0338], [1.2356, 7.847114, 10.04225], [7.4136, 0.0, -0.0], [7.4136, 1.426748, 2.00845], [7.4136, 0.0, 4.0169], [7.4136, 1.426748, 6.02535], [7.4136, 0.0, 8.0338], [7.4136, 1.426748, 10.04225], [6.178, 2.140122, -0.0], [6.178, 3.56687, 2.00845], [6.178, 2.140122, 4.0169], [6.178, 3.56687, 6.02535], [6.178, 2.140122, 8.0338], [6.178, 3.56687, 10.04225], [4.9424, 4.280244, -0.0], [4.9424, 5.706992, 2.00845], [4.9424, 4.280244, 4.0169], [4.9424, 5.706992, 6.02535], [4.9424, 4.280244, 8.0338], [4.9424, 5.706992, 10.04225], [3.7068, 6.420366, -0.0], [3.7068, 7.847114, 2.00845], [3.7068, 6.420366, 4.0169], [3.7068, 7.847114, 6.02535], [3.7068, 6.420366, 8.0338], [3.7068, 7.847114, 10.04225]]}}, {"cell": "grain with one Bi", "site": "in place of one Co, 12 neighbours at 2.59–2.61 Å and the next at 3.50", "energy_from_the_grain_eV": 0.0, "dft_version": "0.2.0", "k_mesh": [7, 7, 5], "energy_eV": -499902.8801991036, "stress_GPa": [[-3.0988, -0.0, -0.0], [-0.0, -3.0988, -0.0], [-0.0, -0.0, -3.3797]], "total_site_moment_bohr_magnetons": 177.72, "start_made_by": "relaxation in the learned potential PET-OMat", "start_angstrom": {"symbols": ["Bi", "Co", "Co", "Co", "Co", "Co", "Co", "Co", "Co", "Co", "Co", "Co", "Co", "Co", "Co", "Co", "Co", "Co", "Co", "Co", "Co", "Co", "Co", "Co", "Co", "Co", "Co", "Co", "Co", "Co", "Co", "Co", "Co", "Co", "Co", "Co", "Co", "Co", "Co", "Co", "Co", "Co", "Co", "Co", "Co", "Co", "Co", "Co", "Co", "Co", "Co", "Co", "Co", "Co", "Co", "Co", "Co", "Co", "Co", "Co", "Co", "Co", "Co", "Co", "Co", "Co", "Co", "Co", "Co", "Co", "Co", "Co", "Co", "Co", "Co", "Co", "Co", "Co", "Co", "Co", "Co", "Co", "Co", "Co", "Co", "Co", "Co", "Co", "Co", "Co", "Co", "Co", "Co", "Co", "Co", "Co"], "cell": [[9.8848, 0.0, 0.0], [-4.9424, 8.560488, 0.0], [0.0, 0.0, 12.0507]], "positions": [[0.000944, 0.003896, 0.004883], [0.000944, 1.499878, 2.133559], [0.000944, 0.003896, 4.039086], [0.000944, 1.433738, 6.030233], [0.000944, 0.003896, 8.02138], [0.000944, 1.499878, 9.926907], [-1.290706, 2.241607, 0.004883], [-1.236902, 3.582434, 2.027255], [-1.246911, 2.151853, 4.044355], [-1.233667, 3.57761, 6.030233], [-1.246911, 2.151853, 8.016111], [-1.236902, 3.582434, 10.033211], [-2.464412, 4.287514, 0.004883], [-2.461274, 5.703109, 2.027255], [-2.472591, 4.282792, 4.027837], [-2.463835, 5.708323, 6.030233], [-2.472591, 4.282792, 8.032629], [-2.461274, 5.703109, 10.033211], [-3.649367, 6.326927, 0.004883], [-3.645898, 7.816394, 2.133559], [-3.705199, 6.409731, 4.044355], [-3.703177, 7.849464, 6.030233], [-3.705199, 6.409731, 8.016111], [-3.645898, 7.816394, 9.926907], [2.584683, 0.003643, 0.004883], [2.476803, 1.433334, 2.018014], [2.485057, 0.010593, 4.044355], [2.477371, 1.433662, 6.030233], [2.485057, 0.010593, 8.016111], [2.476803, 1.433334, 10.042452], [1.292595, 2.241607, 0.004883], [1.23879, 3.582434, 2.027255], [1.2488, 2.151853, 4.044355], [1.235555, 3.57761, 6.030233], [1.2488, 2.151853, 8.016111], [1.23879, 3.582434, 10.033211], [0.000944, 4.292319, 0.004883], [0.000944, 5.710888, 2.017308], [0.000944, 4.285174, 4.025868], [0.000944, 5.710888, 6.030233], [0.000944, 4.285174, 8.034598], [0.000944, 5.710888, 10.043158], [-1.227573, 6.420173, 0.004883], [-1.223428, 7.847121, 2.027255], [-1.233761, 6.423746, 4.025868], [-1.229223, 7.846732, 6.030233], [-1.233761, 6.423746, 8.034598], [-1.223428, 7.847121, 10.033211], [4.943344, -0.002851, 0.004883], [4.943344, 1.427861, 2.013816], [4.943344, 0.006592, 4.027837], [4.943344, 1.431973, 6.030233], [4.943344, 0.006592, 8.032629], [4.943344, 1.427861, 10.04665], [3.716505, 2.149076, 0.004883], [3.705333, 3.572158, 2.013816], [3.710477, 2.145596, 4.01866], [3.708895, 3.570102, 6.030233], [3.710477, 2.145596, 8.041806], [3.705333, 3.572158, 10.04665], [2.466301, 4.287514, 0.004883], [2.463162, 5.703109, 2.027255], [2.474479, 4.282792, 4.027837], [2.465723, 5.708323, 6.030233], [2.474479, 4.282792, 8.032629], [2.463162, 5.703109, 10.033211], [1.229461, 6.420173, 0.004883], [1.225316, 7.847121, 2.027255], [1.235649, 6.423746, 4.025868], [1.231112, 7.846732, 6.030233], [1.235649, 6.423746, 8.034598], [1.225316, 7.847121, 10.033211], [7.302005, 0.003643, 0.004883], [7.409885, 1.433334, 2.018014], [7.401632, 0.010593, 4.044355], [7.409318, 1.433662, 6.030233], [7.401632, 0.010593, 8.016111], [7.409885, 1.433334, 10.042452], [6.170184, 2.149076, 0.004883], [6.181355, 3.572158, 2.013816], [6.176211, 2.145596, 4.01866], [6.177793, 3.570102, 6.030233], [6.176211, 2.145596, 8.041806], [6.181355, 3.572158, 10.04665], [4.943344, 4.274025, 0.004883], [4.943344, 5.705509, 2.018014], [4.943344, 4.280984, 4.01866], [4.943344, 5.704853, 6.030233], [4.943344, 4.280984, 8.041806], [4.943344, 5.705509, 10.042452], [3.651255, 6.326927, 0.004883], [3.647786, 7.816394, 2.133559], [3.707087, 6.409731, 4.044355], [3.705065, 7.849464, 6.030233], [3.707087, 6.409731, 8.016111], [3.647786, 7.816394, 9.926907]]}, "relaxed_by_dft_angstrom": {"symbols": ["Bi", "Co", "Co", "Co", "Co", "Co", "Co", "Co", "Co", "Co", "Co", "Co", "Co", "Co", "Co", "Co", "Co", "Co", "Co", "Co", "Co", "Co", "Co", "Co", "Co", "Co", "Co", "Co", "Co", "Co", "Co", "Co", "Co", "Co", "Co", "Co", "Co", "Co", "Co", "Co", "Co", "Co", "Co", "Co", "Co", "Co", "Co", "Co", "Co", "Co", "Co", "Co", "Co", "Co", "Co", "Co", "Co", "Co", "Co", "Co", "Co", "Co", "Co", "Co", "Co", "Co", "Co", "Co", "Co", "Co", "Co", "Co", "Co", "Co", "Co", "Co", "Co", "Co", "Co", "Co", "Co", "Co", "Co", "Co", "Co", "Co", "Co", "Co", "Co", "Co", "Co", "Co", "Co", "Co", "Co", "Co"], "cell": [[9.8848, 0.0, 0.0], [-4.9424, 8.560488, 0.0], [0.0, 0.0, 12.0507]], "positions": [[0.000944, 0.003896, 0.004883], [0.000944, 1.492809, 2.1504], [0.000944, 0.003896, 4.061601], [0.000944, 1.4442, 6.030233], [0.000944, 0.003896, 7.998865], [0.000944, 1.492809, 9.910066], [-1.290368, 2.248678, 0.004883], [-1.236911, 3.588278, 2.024824], [-1.249456, 2.153784, 4.042441], [-1.232578, 3.581396, 6.030233], [-1.249456, 2.153784, 8.018025], [-1.236911, 3.588278, 10.035642], [-2.468742, 4.285014, 0.004883], [-2.456218, 5.700179, 2.024824], [-2.473801, 4.282094, 4.030222], [-2.460011, 5.707373, 6.030233], [-2.473801, 4.282094, 8.030244], [-2.456218, 5.700179, 10.035642], [-3.643074, 6.323685, 0.004883], [-3.652019, 7.819928, 2.1504], [-3.704799, 6.406563, 4.042441], [-3.694117, 7.844233, 6.030233], [-3.704799, 6.406563, 8.018025], [-3.652019, 7.819928, 9.910066], [2.590638, -0.000185, 0.004883], [2.477696, 1.43385, 2.016538], [2.488001, 0.01183, 4.042441], [2.477446, 1.433705, 6.030233], [2.488001, 0.01183, 8.018025], [2.477696, 1.43385, 10.043928], [1.292256, 2.248678, 0.004883], [1.238799, 3.588278, 2.024824], [1.251344, 2.153784, 4.042441], [1.234466, 3.581396, 6.030233], [1.251344, 2.153784, 8.018025], [1.238799, 3.588278, 10.035642], [0.000944, 4.313031, 0.004883], [0.000944, 5.710888, 2.033491], [0.000944, 4.284116, 4.033895], [0.000944, 5.710888, 6.030233], [0.000944, 4.284116, 8.026571], [0.000944, 5.710888, 10.026975], [-1.209636, 6.409817, 0.004883], [-1.218362, 7.844207, 2.024824], [-1.234677, 6.424274, 4.033895], [-1.226489, 7.843896, 6.030233], [-1.234677, 6.424274, 8.026571], [-1.218362, 7.844207, 10.035642], [4.943344, 0.002148, 0.004883], [4.943344, 1.428909, 2.015641], [4.943344, 0.007989, 4.030222], [4.943344, 1.429876, 6.030233], [4.943344, 0.007989, 8.030244], [4.943344, 1.428909, 10.044825], [3.721832, 2.152152, 0.004883], [3.706242, 3.571634, 2.015641], [3.712122, 2.146546, 4.016402], [3.707079, 3.57115, 6.030233], [3.712122, 2.146546, 8.044064], [3.706242, 3.571634, 10.044825], [2.47063, 4.285014, 0.004883], [2.458106, 5.700179, 2.024824], [2.475689, 4.282094, 4.030222], [2.461899, 5.707373, 6.030233], [2.475689, 4.282094, 8.030244], [2.458106, 5.700179, 10.035642], [1.211524, 6.409817, 0.004883], [1.220251, 7.844207, 2.024824], [1.236565, 6.424274, 4.033895], [1.228377, 7.843896, 6.030233], [1.236565, 6.424274, 8.026571], [1.220251, 7.844207, 10.035642], [7.29605, -0.000185, 0.004883], [7.408992, 1.43385, 2.016538], [7.398687, 0.01183, 4.042441], [7.409242, 1.433705, 6.030233], [7.398687, 0.01183, 8.018025], [7.408992, 1.43385, 10.043928], [6.164856, 2.152152, 0.004883], [6.180447, 3.571634, 2.015641], [6.174566, 2.146546, 4.016402], [6.179609, 3.57115, 6.030233], [6.174566, 2.146546, 8.044064], [6.180447, 3.571634, 10.044825], [4.943344, 4.267873, 0.004883], [4.943344, 5.704478, 2.016538], [4.943344, 4.279085, 4.016402], [4.943344, 5.704766, 6.030233], [4.943344, 4.279085, 8.044064], [4.943344, 5.704478, 10.043928], [3.644962, 6.323685, 0.004883], [3.653908, 7.819928, 2.1504], [3.706687, 6.406563, 4.042441], [3.696005, 7.844233, 6.030233], [3.706687, 6.406563, 8.018025], [3.653908, 7.819928, 9.910066]]}}, {"cell": "clean (11-22) twin boundary", "dft_version": "0.2.0", "k_mesh": [5, 5, 2], "energy_eV": -410519.5424346271, "stress_GPa": [[1.3604, -0.0, -0.0], [-0.0, 0.4799, -0.1752], [-0.0, -0.1752, 0.0908]], "total_site_moment_bohr_magnetons": 152.52, "start_made_by": "relaxation in the learned potential PET-OMat", "start_angstrom": {"symbols": ["Co", "Co", "Co", "Co", "Co", "Co", "Co", "Co", "Co", "Co", "Co", "Co", "Co", "Co", "Co", "Co", "Co", "Co", "Co", "Co", "Co", "Co", "Co", "Co", "Co", "Co", "Co", "Co", "Co", "Co", "Co", "Co", "Co", "Co", "Co", "Co", "Co", "Co", "Co", "Co", "Co", "Co", "Co", "Co", "Co", "Co", "Co", "Co", "Co", "Co", "Co", "Co", "Co", "Co", "Co", "Co", "Co", "Co", "Co", "Co", "Co", "Co", "Co", "Co", "Co", "Co", "Co", "Co", "Co", "Co", "Co", "Co", "Co", "Co", "Co", "Co", "Co", "Co", "Co", "Co"], "cell": [[4.280244, 4.716176, -0.0], [-4.280244, 4.716176, -0.0], [0.0, 0.786029, 21.322806]], "positions": [[0.723944, 2.575243, 16.57412], [1.429356, 4.933331, 16.57412], [-1.423323, 6.639956, 17.659697], [-0.703622, 8.998044, 17.659697], [-3.556902, 5.983425, 18.693677], [1.429957, 3.625337, 18.693677], [2.86173, 5.321001, 19.757704], [-0.70843, 7.679089, 19.757704], [0.722395, 4.665199, 20.803039], [-2.849339, 7.023287, 20.803039], [2.862517, 3.218918, 0.538792], [-0.709217, 5.577006, 0.538792], [0.721608, 2.563116, 1.584127], [-2.848552, 4.921204, 1.584127], [-1.41678, 6.616868, 2.648154], [3.570079, 4.25878, 2.648154], [0.716799, 1.244161, 3.682134], [1.4365, 3.602249, 3.682134], [-1.416178, 5.308874, 4.767712], [-0.710766, 7.666962, 4.767712], [3.580911, 5.60091, 15.579038], [-1.427612, 7.958998, 15.579038], [0.703545, 3.863299, 14.423604], [-2.830489, 6.221387, 14.423604], [-1.425213, 7.945922, 13.262714], [-0.701731, 5.587834, 13.262714], [0.724181, 2.568097, 12.275909], [1.429119, 4.926185, 12.275909], [-1.421159, 6.626844, 11.177672], [-0.705785, 8.984932, 11.177672], [0.718963, 1.257273, 10.164159], [1.434337, 3.615361, 10.164159], [-1.415941, 5.31602, 9.065922], [-0.711003, 7.674108, 9.065922], [0.714909, 4.65437, 8.079118], [1.438391, 2.296283, 8.079118], [2.843667, 4.020818, 6.918227], [-0.690367, 6.378906, 6.918227], [1.440789, 2.283207, 5.762793], [-3.567734, 4.641295, 5.762793], [0.723944, 7.291419, 16.57412], [-2.850888, 4.933331, 16.57412], [2.856921, 6.639956, 17.659697], [-0.703622, 4.281868, 17.659697], [0.723342, 5.983425, 18.693677], [1.429957, 8.341513, 18.693677], [-1.418514, 5.321001, 19.757704], [-0.70843, 2.962913, 19.757704], [0.722395, 9.381375, 20.803039], [1.430905, 7.023287, 20.803039], [-1.417727, 3.218918, 0.538792], [-0.709217, 0.86083, 0.538792], [0.721608, 7.279292, 1.584127], [1.431692, 4.921204, 1.584127], [-1.41678, 1.900692, 2.648154], [-0.710165, 4.25878, 2.648154], [0.716799, 5.960337, 3.682134], [-2.843743, 3.602249, 3.682134], [2.864065, 5.308874, 4.767712], [-0.710766, 2.950786, 4.767712], [-0.699333, 5.60091, 15.579038], [-1.427612, 3.242822, 15.579038], [0.703545, 8.579475, 14.423604], [1.449755, 6.221387, 14.423604], [-1.425213, 3.229747, 13.262714], [3.578513, 5.587834, 13.262714], [0.724181, 7.284273, 12.275909], [-2.851125, 4.926185, 12.275909], [2.859085, 6.626844, 11.177672], [-0.705785, 4.268756, 11.177672], [0.718963, 5.973449, 10.164159], [-2.845907, 3.615361, 10.164159], [2.864303, 5.31602, 9.065922], [-0.711003, 2.957932, 9.065922], [-3.565335, 4.65437, 8.079118], [1.438391, 7.012458, 8.079118], [-1.436577, 4.020818, 6.918227], [-0.690367, 1.66273, 6.918227], [1.440789, 6.999383, 5.762793], [0.71251, 4.641295, 5.762793]]}, "relaxed_by_dft_angstrom": {"symbols": ["Co", "Co", "Co", "Co", "Co", "Co", "Co", "Co", "Co", "Co", "Co", "Co", "Co", "Co", "Co", "Co", "Co", "Co", "Co", "Co", "Co", "Co", "Co", "Co", "Co", "Co", "Co", "Co", "Co", "Co", "Co", "Co", "Co", "Co", "Co", "Co", "Co", "Co", "Co", "Co", "Co", "Co", "Co", "Co", "Co", "Co", "Co", "Co", "Co", "Co", "Co", "Co", "Co", "Co", "Co", "Co", "Co", "Co", "Co", "Co", "Co", "Co", "Co", "Co", "Co", "Co", "Co", "Co", "Co", "Co", "Co", "Co", "Co", "Co", "Co", "Co", "Co", "Co", "Co", "Co"], "cell": [[4.280244, 4.716176, 0.0], [-4.280244, 4.716176, 0.0], [0.0, 0.786029, 21.322806]], "positions": [[0.732962, 2.529974, 16.562484], [1.420337, 4.888062, 16.562484], [-1.426936, 6.599823, 17.658093], [-0.700009, 8.957911, 17.658093], [-3.56011, 5.962594, 18.68955], [1.433165, 3.604506, 18.68955], [2.861705, 5.31477, 19.758347], [-0.708406, 7.672858, 19.758347], [0.724321, 4.660887, 20.80102], [-2.851266, 7.018975, 20.80102], [2.864443, 3.22323, 0.540811], [-0.711144, 5.581318, 0.540811], [0.721583, 2.569347, 1.583484], [-2.848528, 4.927435, 1.583484], [-1.419988, 6.637699, 2.652281], [3.573287, 4.279611, 2.652281], [0.713186, 1.284294, 3.683738], [1.440113, 3.642382, 3.683738], [-1.40716, 5.354143, 4.779347], [-0.719785, 7.712231, 4.779347], [3.563577, 5.572901, 15.574572], [-1.410278, 7.930989, 15.574572], [0.697778, 3.814383, 14.421093], [-2.824722, 6.172471, 14.421093], [-1.410593, 7.943969, 13.262418], [-0.716351, 5.585881, 13.262418], [0.733114, 2.537089, 12.284213], [1.420186, 4.895177, 12.284213], [-1.429402, 6.611504, 11.176826], [-0.697543, 8.969592, 11.176826], [0.71072, 1.272613, 10.165005], [1.442579, 3.630701, 10.165005], [-1.407008, 5.347028, 9.057618], [-0.719936, 7.705116, 9.057618], [0.729529, 4.656324, 8.079413], [1.423771, 2.298236, 8.079413], [2.8379, 4.069734, 6.920738], [-0.6846, 6.427822, 6.920738], [1.423455, 2.311216, 5.76726], [-3.5504, 4.669304, 5.76726], [0.732962, 7.24615, 16.562484], [-2.859907, 4.888062, 16.562484], [2.853308, 6.599823, 17.658093], [-0.700009, 4.241735, 17.658093], [0.720134, 5.962594, 18.68955], [1.433165, 8.320682, 18.68955], [-1.418539, 5.31477, 19.758347], [-0.708406, 2.956682, 19.758347], [0.724321, 9.377063, 20.80102], [1.428978, 7.018975, 20.80102], [-1.415801, 3.22323, 0.540811], [-0.711144, 0.865142, 0.540811], [0.721583, 7.285523, 1.583484], [1.431716, 4.927435, 1.583484], [-1.419988, 1.921523, 2.652281], [-0.706957, 4.279611, 2.652281], [0.713186, 6.00047, 3.683738], [-2.840131, 3.642382, 3.683738], [2.873084, 5.354143, 4.779347], [-0.719785, 2.996055, 4.779347], [-0.716667, 5.572901, 15.574572], [-1.410278, 3.214813, 15.574572], [0.697778, 8.530559, 14.421093], [1.455522, 6.172471, 14.421093], [-1.410593, 3.227793, 13.262418], [3.563893, 5.585881, 13.262418], [0.733114, 7.253265, 12.284213], [-2.860058, 4.895177, 12.284213], [2.850842, 6.611504, 11.176826], [-0.697543, 4.253416, 11.176826], [0.71072, 5.988789, 10.165005], [-2.837665, 3.630701, 10.165005], [2.873236, 5.347028, 9.057618], [-0.719936, 2.98894, 9.057618], [-3.550715, 4.656324, 8.079413], [1.423771, 7.014412, 8.079413], [-1.442344, 4.069734, 6.920738], [-0.6846, 1.711646, 6.920738], [1.423455, 7.027392, 5.76726], [0.729844, 4.669304, 5.76726]]}}, {"cell": "(11-22) twin boundary with one Bi", "site": "in place of one Co, 0.2 Å from site 1, with like sites only 2.31 Å apart, 11 neighbours at 2.52–2.78 Å and the next at 3.07", "energy_from_the_grain_eV": -0.618, "dft_version": "0.2.0", "k_mesh": [5, 5, 2], "energy_eV": -417796.7242961094, "stress_GPa": [[-2.8428, -0.2183, -0.0418], [-0.2183, -2.9462, 0.0607], [-0.0418, 0.0607, -4.3751]], "total_site_moment_bohr_magnetons": 150.11, "start_made_by": "relaxation in the learned potential PET-OMat", "start_angstrom": {"symbols": ["Co", "Co", "Co", "Co", "Co", "Co", "Co", "Co", "Co", "Co", "Co", "Co", "Co", "Co", "Co", "Co", "Co", "Co", "Co", "Co", "Co", "Co", "Co", "Co", "Co", "Co", "Co", "Co", "Co", "Co", "Co", "Co", "Co", "Co", "Co", "Co", "Co", "Co", "Co", "Co", "Co", "Co", "Co", "Co", "Co", "Co", "Co", "Co", "Co", "Co", "Co", "Co", "Co", "Co", "Co", "Co", "Co", "Co", "Co", "Co", "Co", "Co", "Co", "Co", "Co", "Co", "Co", "Co", "Co", "Co", "Co", "Co", "Co", "Co", "Co", "Co", "Co", "Co", "Co", "Bi"], "cell": [[4.280244, 4.716176, 0.0], [-4.280244, 4.716176, 0.0], [0.0, 0.786029, 21.322806]], "positions": [[0.738763, 2.522409, 16.568282], [1.43073, 4.881919, 16.567477], [-1.419701, 6.587908, 17.657534], [-0.688571, 8.946445, 17.655424], [-3.552473, 5.94953, 18.677223], [1.446107, 3.59216, 18.675957], [2.870279, 5.299141, 19.738415], [-0.693796, 7.658851, 19.738416], [0.735591, 4.644568, 20.768858], [-2.835059, 7.001576, 20.767797], [2.874612, 3.202751, 0.5033], [-0.694907, 5.559466, 0.501912], [0.731021, 2.542832, 1.525294], [-2.831612, 4.904345, 1.537279], [-1.398541, 6.610176, 2.596021], [3.58491, 4.254128, 2.601045], [0.721618, 1.262868, 3.626043], [1.474049, 3.562231, 3.56571], [-1.478256, 5.322705, 4.685202], [-0.728398, 7.676546, 4.755434], [3.569568, 5.56394, 15.59145], [-1.403892, 7.919682, 15.590471], [0.699688, 3.825122, 14.448367], [-2.817696, 6.181039, 14.445042], [-1.41494, 7.976669, 13.293443], [-0.709425, 5.617833, 13.292078], [0.727075, 2.56228, 12.334495], [1.421059, 4.925262, 12.331824], [-1.432979, 6.638417, 11.234376], [-0.696082, 9.006993, 11.226213], [0.699653, 1.308152, 10.212782], [1.448918, 3.644431, 10.252596], [-1.428603, 5.392948, 9.12584], [-0.722913, 7.740788, 9.133653], [0.706519, 4.680242, 8.313896], [1.409627, 2.337227, 8.125029], [2.956218, 4.046612, 7.013669], [-0.724002, 6.494232, 7.01456], [1.457384, 2.155288, 5.776131], [-3.585006, 4.662113, 5.744576], [0.738402, 7.239482, 16.568598], [-2.849133, 4.881452, 16.567574], [2.860203, 6.588249, 17.657743], [-0.688128, 4.230134, 17.655155], [0.727963, 5.950349, 18.677496], [1.446439, 8.308481, 18.676803], [-1.40889, 5.299061, 19.737726], [-0.693696, 2.941483, 19.738204], [0.733902, 9.363742, 20.767194], [1.444403, 7.00385, 20.769702], [-1.403218, 3.206926, 0.501068], [-0.697047, 0.841591, 0.502293], [0.734175, 7.267009, 1.53137], [1.443803, 4.904373, 1.533882], [-1.414242, 1.904553, 2.584527], [-0.691326, 4.256391, 2.602696], [0.724054, 6.039514, 3.575803], [-2.847351, 3.631859, 3.621987], [2.960637, 5.355639, 4.691089], [-0.752323, 2.903567, 4.689803], [-0.710749, 5.563867, 15.589805], [-1.403887, 3.203577, 15.590393], [0.698925, 8.543382, 14.446296], [1.46048, 6.185342, 14.446159], [-1.41366, 3.26481, 13.292693], [3.567779, 5.618374, 13.295903], [0.731264, 7.292229, 12.330269], [-2.857317, 4.925238, 12.318767], [2.844726, 6.647219, 11.226108], [-0.696769, 4.278839, 11.216279], [0.709913, 6.036058, 10.242013], [-2.845607, 3.667263, 10.201793], [2.864178, 5.382145, 9.108053], [-0.74935, 2.998137, 9.104254], [-3.560424, 4.715474, 8.11491], [1.395942, 7.050435, 8.118801], [-1.547407, 4.112536, 7.024435], [-0.703721, 1.733295, 6.934031], [1.44882, 7.176891, 5.764074], [0.774738, 4.657626, 5.836132]]}, "relaxed_by_dft_angstrom": {"symbols": ["Co", "Co", "Co", "Co", "Co", "Co", "Co", "Co", "Co", "Co", "Co", "Co", "Co", "Co", "Co", "Co", "Co", "Co", "Co", "Co", "Co", "Co", "Co", "Co", "Co", "Co", "Co", "Co", "Co", "Co", "Co", "Co", "Co", "Co", "Co", "Co", "Co", "Co", "Co", "Co", "Co", "Co", "Co", "Co", "Co", "Co", "Co", "Co", "Co", "Co", "Co", "Co", "Co", "Co", "Co", "Co", "Co", "Co", "Co", "Co", "Co", "Co", "Co", "Co", "Co", "Co", "Co", "Co", "Co", "Co", "Co", "Co", "Co", "Co", "Co", "Co", "Co", "Co", "Co", "Bi"], "cell": [[4.280244, 4.716176, 0.0], [-4.280244, 4.716176, 0.0], [0.0, 0.786029, 21.322806]], "positions": [[0.75304, 2.397067, 16.579565], [1.436038, 4.744191, 16.580463], [-1.409548, 6.453649, 17.660145], [-0.692656, 8.786503, 17.651024], [-3.554272, 5.820011, 18.684713], [1.444962, 3.431973, 18.676361], [2.861743, 5.165747, 19.732107], [-0.693141, 7.501007, 19.730182], [0.725064, 4.527975, 20.773421], [-2.834461, 6.854222, 20.762051], [2.861011, 3.10056, 0.502782], [-0.700832, 5.417245, 0.479329], [0.721341, 2.440962, 1.52514], [-2.845671, 4.777939, 1.526938], [-1.410392, 6.509877, 2.576416], [3.565471, 4.142117, 2.599826], [0.721842, 1.144403, 3.620442], [1.447304, 3.424823, 3.562857], [-1.490944, 5.181826, 4.639703], [-0.76119, 7.537047, 4.710699], [3.540922, 5.340013, 15.581111], [-1.353482, 7.704468, 15.578827], [0.764859, 3.852994, 14.472226], [-2.846246, 6.198097, 14.45939], [-1.377234, 8.288994, 13.323843], [-0.714844, 5.941244, 13.330881], [0.762074, 2.803015, 12.317809], [1.411002, 5.162529, 12.315456], [-1.392964, 6.888029, 11.244096], [-0.698739, 9.251855, 11.244959], [0.70832, 1.543284, 10.208959], [1.458711, 3.852078, 10.25776], [-1.425745, 5.615333, 9.147485], [-0.703396, 7.952135, 9.171591], [0.686555, 4.930373, 8.362234], [1.430064, 2.556656, 8.136563], [2.995742, 4.141771, 7.045176], [-0.666315, 6.625077, 7.017211], [1.457028, 1.974711, 5.836056], [-3.666768, 4.533839, 5.715964], [0.750008, 7.115353, 16.586591], [-2.847448, 4.74089, 16.583182], [2.871892, 6.455541, 17.659497], [-0.690274, 4.069058, 17.649656], [0.726661, 5.820297, 18.68907], [1.446739, 8.147812, 18.678492], [-1.416825, 5.165615, 19.730539], [-0.69176, 2.782507, 19.730475], [0.723173, 9.246836, 20.767442], [1.446549, 6.855068, 20.764587], [-1.420202, 3.095219, 0.497488], [-0.701376, 0.696102, 0.488187], [0.71548, 7.159857, 1.522484], [1.431601, 4.786551, 1.530696], [-1.420273, 1.806872, 2.568212], [-0.699827, 4.138298, 2.570898], [0.709095, 5.929683, 3.600191], [-2.868244, 3.497122, 3.585406], [2.911726, 5.263966, 4.681948], [-0.734051, 2.784828, 4.641776], [-0.741495, 5.333329, 15.580098], [-1.357858, 2.989172, 15.582973], [0.751704, 8.573027, 14.464122], [1.421678, 6.219093, 14.462445], [-1.361033, 3.603288, 13.334291], [3.546718, 5.947666, 13.336975], [0.781676, 7.551515, 12.307559], [-2.864355, 5.177956, 12.292865], [2.888107, 6.905022, 11.225738], [-0.702371, 4.517851, 11.203273], [0.742721, 6.279226, 10.247731], [-2.83688, 3.8962, 10.19197], [2.86832, 5.58564, 9.118939], [-0.737416, 3.18419, 9.071301], [-3.557308, 4.995859, 8.084652], [1.398959, 7.276996, 8.115933], [-1.618864, 4.285358, 7.00282], [-0.75366, 1.823763, 6.948861], [1.466579, 7.098616, 5.746873], [0.730919, 4.515389, 5.877002]]}}, {"cell": "(11-22) twin boundary with one Bi", "site": "in place of one Co, 0.1 Å from site 3, with like sites only 2.48 Å apart, 12 neighbours at 2.61–2.70 Å and the next at 3.40", "energy_from_the_grain_eV": -0.556, "dft_version": "0.2.0", "k_mesh": [5, 5, 2], "energy_eV": -417796.73087041295, "stress_GPa": [[-2.3329, -0.172, -0.0138], [-0.172, -2.7941, -0.0265], [-0.0138, -0.0265, -3.4588]], "total_site_moment_bohr_magnetons": 149.27, "start_made_by": "relaxation in the learned potential PET-OMat", "start_angstrom": {"symbols": ["Co", "Co", "Co", "Co", "Co", "Co", "Co", "Co", "Co", "Co", "Co", "Co", "Co", "Co", "Co", "Co", "Co", "Co", "Co", "Co", "Co", "Co", "Co", "Co", "Co", "Co", "Co", "Co", "Co", "Co", "Co", "Co", "Co", "Co", "Co", "Co", "Co", "Co", "Co", "Co", "Co", "Co", "Co", "Co", "Co", "Co", "Co", "Co", "Co", "Co", "Co", "Co", "Co", "Co", "Co", "Co", "Co", "Co", "Co", "Co", "Co", "Co", "Co", "Bi", "Co", "Co", "Co", "Co", "Co", "Co", "Co", "Co", "Co", "Co", "Co", "Co", "Co", "Co", "Co", "Co"], "cell": [[4.280244, 4.716176, 0.0], [-4.280244, 4.716176, 0.0], [0.0, 0.786029, 21.322806]], "positions": [[0.761382, 2.530698, 16.619813], [1.429345, 4.838477, 16.699047], [-1.423419, 6.601858, 17.713373], [-0.704808, 8.961642, 17.719545], [-3.561881, 5.965269, 18.74017], [1.436385, 3.600317, 18.75052], [2.859912, 5.31919, 19.802778], [-0.703831, 7.675776, 19.803631], [0.721674, 4.659808, 20.83965], [-2.848012, 7.016053, 20.842192], [2.861969, 3.223113, 0.568634], [-0.707827, 5.581622, 0.57024], [0.718642, 2.56949, 1.604513], [-2.845538, 4.927439, 1.604213], [-1.422711, 6.637218, 2.6651], [3.57549, 4.279234, 2.664163], [0.710083, 1.28249, 3.687984], [1.443212, 3.641371, 3.68735], [-1.408878, 5.353348, 4.776342], [-0.717543, 7.71204, 4.775455], [3.675911, 5.550002, 15.654797], [-1.391773, 7.934988, 15.595773], [0.624329, 3.647477, 14.426399], [-2.799548, 6.174645, 14.425036], [-1.393561, 7.956437, 13.253053], [-0.802142, 5.574965, 13.206431], [0.760971, 2.544652, 12.237451], [1.429577, 4.851772, 12.158553], [-1.425986, 6.621506, 11.132733], [-0.701753, 8.980424, 11.126502], [0.708533, 1.282226, 10.125947], [1.445493, 3.632628, 10.113836], [-1.405575, 5.359956, 9.023367], [-0.716235, 7.715602, 9.022559], [0.727583, 4.661667, 8.051315], [1.42564, 2.301519, 8.048223], [2.835433, 4.072448, 6.902623], [-0.681826, 6.430888, 6.90051], [1.42584, 2.308248, 5.752701], [-3.551916, 4.665426, 5.75523], [0.701816, 7.300542, 16.688714], [-2.845993, 4.888385, 16.626954], [2.860975, 6.601846, 17.699246], [-0.688375, 4.240443, 17.727527], [0.724384, 5.969782, 18.749185], [1.441094, 8.326242, 18.751838], [-1.417864, 5.320758, 19.803127], [-0.707749, 2.954541, 19.80225], [0.721937, 9.378737, 20.839126], [1.431636, 7.019543, 20.842229], [-1.418195, 3.223627, 0.569213], [-0.708432, 0.865467, 0.570178], [0.71858, 7.286004, 1.604776], [1.434872, 4.926857, 1.604114], [-1.422804, 1.920996, 2.665098], [-0.704625, 4.279239, 2.664599], [0.710087, 5.998632, 3.687071], [-2.83727, 3.641903, 3.687159], [2.871993, 5.352563, 4.776299], [-0.717532, 2.996364, 4.775577], [-0.805787, 5.552657, 15.640541], [-1.363819, 3.267502, 15.663666], [0.732317, 8.636399, 14.425544], [1.47642, 6.114842, 14.428455], [-1.365893, 3.290438, 13.183802], [3.676193, 5.57204, 13.193555], [0.701504, 7.314512, 12.16954], [-2.845985, 4.902559, 12.229201], [2.857813, 6.620972, 11.147602], [-0.686, 4.259502, 11.117907], [0.715462, 6.002672, 10.11609], [-2.829666, 3.642718, 10.112112], [2.871244, 5.358788, 9.02382], [-0.719948, 2.993485, 9.023625], [-3.552479, 4.66673, 8.052529], [1.423435, 7.022078, 8.046569], [-1.444995, 4.073064, 6.902412], [-0.682668, 1.714312, 6.900554], [1.426593, 7.023923, 5.750819], [0.728113, 4.666701, 5.754637]]}, "relaxed_by_dft_angstrom": {"symbols": ["Co", "Co", "Co", "Co", "Co", "Co", "Co", "Co", "Co", "Co", "Co", "Co", "Co", "Co", "Co", "Co", "Co", "Co", "Co", "Co", "Co", "Co", "Co", "Co", "Co", "Co", "Co", "Co", "Co", "Co", "Co", "Co", "Co", "Co", "Co", "Co", "Co", "Co", "Co", "Co", "Co", "Co", "Co", "Co", "Co", "Co", "Co", "Co", "Co", "Co", "Co", "Co", "Co", "Co", "Co", "Co", "Co", "Co", "Co", "Co", "Co", "Co", "Co", "Bi", "Co", "Co", "Co", "Co", "Co", "Co", "Co", "Co", "Co", "Co", "Co", "Co", "Co", "Co", "Co", "Co"], "cell": [[4.280244, 4.716176, 0.0], [-4.280244, 4.716176, 0.0], [0.0, 0.786029, 21.322806]], "positions": [[0.760818, 2.535353, 16.654861], [1.438776, 4.830888, 16.713354], [-1.412199, 6.597296, 17.718185], [-0.708938, 8.955041, 17.724294], [-3.559586, 5.960136, 18.751655], [1.438654, 3.584473, 18.76906], [2.86025, 5.315143, 19.816696], [-0.70442, 7.65797, 19.807477], [0.716699, 4.65917, 20.848106], [-2.847715, 7.005406, 20.851927], [2.85486, 3.222138, 0.574389], [-0.705894, 5.581586, 0.579462], [0.711237, 2.572941, 1.609112], [-2.843507, 4.927238, 1.609546], [-1.432398, 6.638786, 2.667291], [3.577898, 4.275631, 2.663695], [0.699435, 1.293146, 3.689034], [1.444078, 3.650682, 3.689209], [-1.417427, 5.365461, 4.777539], [-0.719312, 7.722393, 4.775866], [3.701424, 5.560683, 15.65307], [-1.384645, 7.941334, 15.603387], [0.625712, 3.565846, 14.431919], [-2.744761, 6.165822, 14.429377], [-1.387677, 7.977892, 13.246051], [-0.77757, 5.567258, 13.185871], [0.76264, 2.562911, 12.206067], [1.436731, 4.859052, 12.142496], [-1.41614, 6.624095, 11.12035], [-0.7081, 8.978933, 11.121349], [0.709831, 1.282527, 10.118005], [1.445491, 3.625327, 10.093591], [-1.403623, 5.357695, 9.010589], [-0.723829, 7.707089, 9.011792], [0.724358, 4.652218, 8.041408], [1.422876, 2.282456, 8.03981], [2.826328, 4.07984, 6.894506], [-0.680463, 6.442501, 6.892031], [1.423372, 2.323012, 5.744267], [-3.559886, 4.678102, 5.749493], [0.699961, 7.316311, 16.716153], [-2.848764, 4.894236, 16.650761], [2.861371, 6.600544, 17.717659], [-0.701462, 4.222195, 17.747993], [0.726738, 5.953097, 18.759297], [1.435969, 8.308507, 18.765069], [-1.419033, 5.317945, 19.813306], [-0.70648, 2.93933, 19.81372], [0.714848, 9.379033, 20.85129], [1.432265, 7.0105, 20.849612], [-1.424521, 3.22628, 0.575101], [-0.708263, 0.861745, 0.578675], [0.712542, 7.2912, 1.608896], [1.435509, 4.925403, 1.605813], [-1.432804, 1.922783, 2.666507], [-0.702633, 4.275478, 2.665453], [0.70048, 6.009161, 3.68716], [-2.836462, 3.651153, 3.690047], [2.864864, 5.362899, 4.77561], [-0.720234, 3.00748, 4.778333], [-0.780501, 5.521432, 15.646709], [-1.386878, 3.268999, 15.667243], [0.780198, 8.662174, 14.426915], [1.465014, 6.111522, 14.428471], [-1.384508, 3.310303, 13.190955], [3.704353, 5.594609, 13.197271], [0.699796, 7.344289, 12.145928], [-2.848458, 4.919309, 12.206239], [2.857933, 6.625947, 11.131848], [-0.699945, 4.244754, 11.095504], [0.716094, 5.992475, 10.106802], [-2.836313, 3.632473, 10.097178], [2.869749, 5.35973, 9.009108], [-0.720225, 2.985895, 9.00592], [-3.562345, 4.662754, 8.046863], [1.420738, 7.012167, 8.042098], [-1.456278, 4.084802, 6.896846], [-0.686043, 1.721142, 6.892059], [1.424933, 7.035099, 5.7436], [0.71845, 4.681668, 5.744814]]}}, {"cell": "(11-22) twin boundary with one Bi", "site": "in place of one Co, 0.2 Å from site 2, with like sites only 2.46 Å apart, 12 neighbours at 2.54–2.76 Å and the next at 3.42", "energy_from_the_grain_eV": -0.287, "dft_version": "0.2.0", "k_mesh": [5, 5, 2], "energy_eV": -417796.39206082956, "stress_GPa": [[-2.0542, -0.1111, 0.0947], [-0.1111, -3.4072, -0.2206], [0.0947, -0.2206, -4.3996]], "total_site_moment_bohr_magnetons": 150.01, "start_made_by": "relaxation in the learned potential PET-OMat", "start_angstrom": {"symbols": ["Co", "Co", "Co", "Co", "Co", "Co", "Co", "Co", "Co", "Co", "Co", "Co", "Co", "Co", "Co", "Co", "Co", "Co", "Co", "Co", "Co", "Co", "Co", "Co", "Co", "Co", "Co", "Co", "Co", "Co", "Co", "Co", "Co", "Co", "Co", "Co", "Co", "Co", "Co", "Co", "Co", "Co", "Co", "Co", "Co", "Co", "Co", "Co", "Co", "Co", "Co", "Co", "Co", "Co", "Co", "Co", "Co", "Co", "Co", "Co", "Co", "Co", "Co", "Co", "Co", "Co", "Co", "Co", "Co", "Co", "Co", "Co", "Bi", "Co", "Co", "Co", "Co", "Co", "Co", "Co"], "cell": [[4.280244, 4.716176, 0.0], [-4.280244, 4.716176, 0.0], [0.0, 0.786029, 21.322806]], "positions": [[0.735322, 2.513699, 16.592808], [1.425367, 4.875177, 16.591852], [-1.422583, 6.57553, 17.682404], [-0.691905, 8.936552, 17.683953], [-3.555554, 5.9403, 18.703682], [1.442676, 3.582779, 18.701724], [2.867033, 5.289566, 19.765851], [-0.697889, 7.648463, 19.763303], [0.730739, 4.633817, 20.798017], [-2.839324, 6.993445, 20.797024], [2.872711, 3.194883, 0.528899], [-0.698308, 5.553637, 0.526401], [0.730932, 2.540453, 1.564145], [-2.835782, 4.898232, 1.562276], [-1.410692, 6.60488, 2.620744], [3.588001, 4.248917, 2.621085], [0.724809, 1.2496, 3.650803], [1.458589, 3.606261, 3.650929], [-1.393706, 5.324777, 4.733233], [-0.699914, 7.674193, 4.723576], [3.564939, 5.54977, 15.619864], [-1.406966, 7.909707, 15.623048], [0.702608, 3.832753, 14.46919], [-2.824189, 6.181473, 14.468581], [-1.419957, 7.980684, 13.330582], [-0.705557, 5.640153, 13.305999], [0.724854, 2.581855, 12.355719], [1.417671, 4.936784, 12.330505], [-1.440031, 6.667846, 11.233811], [-0.677216, 8.965902, 11.315958], [0.781415, 1.336846, 10.246563], [1.368698, 3.620424, 10.256292], [-1.425888, 5.4082, 9.091699], [-0.712657, 7.644754, 9.081466], [0.617252, 4.701823, 8.016059], [1.411271, 2.402195, 8.075122], [2.871004, 4.010796, 6.781563], [-0.721983, 6.417354, 6.884344], [1.442392, 2.269981, 5.724093], [-3.534412, 4.615877, 5.705459], [0.73398, 7.228693, 16.591367], [-2.852313, 4.871205, 16.591466], [2.856673, 6.577288, 17.685757], [-0.691954, 4.220725, 17.67999], [0.72415, 5.939987, 18.704276], [1.442465, 8.298865, 18.701907], [-1.413388, 5.289293, 19.764364], [-0.697476, 2.933047, 19.763394], [0.731061, 9.350124, 20.797945], [1.440895, 6.993175, 20.796604], [-1.408748, 3.194673, 0.528798], [-0.697361, 0.838194, 0.526906], [0.729582, 7.253649, 1.563074], [1.447618, 4.897211, 1.560528], [-1.409147, 1.889927, 2.619549], [-0.691084, 4.253053, 2.615301], [0.72531, 5.958462, 3.645727], [-2.823058, 3.605005, 3.644321], [2.886601, 5.325979, 4.728883], [-0.7089, 2.977071, 4.717516], [-0.718222, 5.550643, 15.606412], [-1.404837, 3.187166, 15.62026], [0.695084, 8.542794, 14.46884], [1.460676, 6.185717, 14.46363], [-1.410587, 3.29742, 13.32541], [3.564917, 5.632344, 13.324346], [0.740901, 7.297619, 12.345218], [-2.86052, 4.937115, 12.339763], [2.845198, 6.718008, 11.310874], [-0.720125, 4.313806, 11.230684], [0.634482, 6.064934, 10.247297], [-2.856463, 3.687444, 10.196593], [2.865816, 5.4, 9.024325], [-0.72975, 3.151525, 9.070067], [-3.407892, 4.76341, 7.997483], [1.303513, 7.1968, 7.989273], [-1.429358, 4.067846, 6.877726], [-0.614163, 1.780778, 6.773157], [1.434757, 6.972821, 5.718173], [0.740928, 4.628153, 5.729191]]}, "relaxed_by_dft_angstrom": {"symbols": ["Co", "Co", "Co", "Co", "Co", "Co", "Co", "Co", "Co", "Co", "Co", "Co", "Co", "Co", "Co", "Co", "Co", "Co", "Co", "Co", "Co", "Co", "Co", "Co", "Co", "Co", "Co", "Co", "Co", "Co", "Co", "Co", "Co", "Co", "Co", "Co", "Co", "Co", "Co", "Co", "Co", "Co", "Co", "Co", "Co", "Co", "Co", "Co", "Co", "Co", "Co", "Co", "Co", "Co", "Co", "Co", "Co", "Co", "Co", "Co", "Co", "Co", "Co", "Co", "Co", "Co", "Co", "Co", "Co", "Co", "Co", "Co", "Bi", "Co", "Co", "Co", "Co", "Co", "Co", "Co"], "cell": [[4.280244, 4.716176, 0.0], [-4.280244, 4.716176, 0.0], [0.0, 0.786029, 21.322806]], "positions": [[0.741052, 2.407923, 16.610752], [1.419902, 4.771965, 16.613337], [-1.416176, 6.461235, 17.690211], [-0.698358, 8.822065, 17.687248], [-3.556222, 5.822777, 18.714909], [1.443677, 3.467254, 18.711781], [2.86183, 5.163447, 19.762359], [-0.691509, 7.528362, 19.761206], [0.724655, 4.519766, 20.797083], [-2.829666, 6.884995, 20.797328], [2.869351, 3.090249, 0.526525], [-0.690034, 5.450235, 0.518013], [0.733897, 2.437841, 1.558414], [-2.831433, 4.796064, 1.553732], [-1.403391, 6.5003, 2.610529], [3.592261, 4.143182, 2.612328], [0.741608, 1.148223, 3.635216], [1.45197, 3.511887, 3.636187], [-1.364831, 5.216079, 4.707445], [-0.702302, 7.569407, 4.705595], [3.523095, 5.375669, 15.611537], [-1.368462, 7.725975, 15.615702], [0.741159, 3.868517, 14.500188], [-2.868669, 6.222047, 14.488437], [-1.402189, 8.264783, 13.370089], [-0.733481, 5.906657, 13.360061], [0.741968, 2.808196, 12.352596], [1.385289, 5.163344, 12.331719], [-1.417596, 6.888679, 11.283229], [-0.711064, 9.188071, 11.326465], [0.809212, 1.545629, 10.239109], [1.351181, 3.822369, 10.265111], [-1.412489, 5.580046, 9.149588], [-0.785326, 7.789433, 9.125142], [0.636736, 4.992689, 8.019787], [1.336645, 2.695578, 8.028376], [2.994223, 4.007869, 6.805192], [-0.834912, 6.397968, 6.883517], [1.431527, 2.139191, 5.700448], [-3.491773, 4.472754, 5.685074], [0.742069, 7.126078, 16.612777], [-2.863347, 4.77065, 16.610022], [2.863859, 6.461263, 17.690583], [-0.699073, 4.105306, 17.686231], [0.723417, 5.822697, 18.715968], [1.444167, 8.181779, 18.710786], [-1.418086, 5.163773, 19.761695], [-0.690733, 2.811318, 19.76085], [0.726583, 9.235704, 20.795705], [1.451889, 6.883662, 20.795864], [-1.412042, 3.088177, 0.524658], [-0.68659, 0.730965, 0.519341], [0.729044, 7.149075, 1.552464], [1.452671, 4.795899, 1.549269], [-1.406462, 1.774884, 2.599045], [-0.685583, 4.155472, 2.591804], [0.743894, 5.853191, 3.635139], [-2.825332, 3.494736, 3.623238], [2.900518, 5.219992, 4.708883], [-0.724642, 2.867444, 4.659624], [-0.755693, 5.374434, 15.614594], [-1.368906, 3.011145, 15.615384], [0.73471, 8.582482, 14.491088], [1.414569, 6.22992, 14.489954], [-1.393799, 3.566563, 13.370934], [3.542323, 5.908813, 13.359709], [0.751022, 7.528232, 12.330449], [-2.883415, 5.159032, 12.318283], [2.859612, 6.942874, 11.309854], [-0.75091, 4.528152, 11.257682], [0.655645, 6.256408, 10.252333], [-2.892954, 3.869657, 10.193052], [2.902988, 5.583408, 9.012293], [-0.749862, 3.347955, 9.072938], [-3.273171, 5.081163, 7.904604], [1.201059, 7.48091, 7.947736], [-1.369941, 4.051916, 6.850875], [-0.652073, 1.796442, 6.714619], [1.385839, 6.803779, 5.74238], [0.778414, 4.46824, 5.760747]]}}, {"cell": "clean (10-13) twin boundary", "dft_version": "0.2.0", "k_mesh": [5, 4, 2], "energy_eV": -492624.10364061885, "stress_GPa": [[1.2645, -0.041, 0.0491], [-0.041, -0.2056, 0.6245], [0.0491, 0.6245, -1.3736]], "total_site_moment_bohr_magnetons": 182.85, "start_made_by": "relaxation in the learned potential PET-OMat", "start_angstrom": {"symbols": ["Co", "Co", "Co", "Co", "Co", "Co", "Co", "Co", "Co", "Co", "Co", "Co", "Co", "Co", "Co", "Co", "Co", "Co", "Co", "Co", "Co", "Co", "Co", "Co", "Co", "Co", "Co", "Co", "Co", "Co", "Co", "Co", "Co", "Co", "Co", "Co", "Co", "Co", "Co", "Co", "Co", "Co", "Co", "Co", "Co", "Co", "Co", "Co", "Co", "Co", "Co", "Co", "Co", "Co", "Co", "Co", "Co", "Co", "Co", "Co", "Co", "Co", "Co", "Co", "Co", "Co", "Co", "Co", "Co", "Co", "Co", "Co", "Co", "Co", "Co", "Co", "Co", "Co", "Co", "Co", "Co", "Co", "Co", "Co", "Co", "Co", "Co", "Co", "Co", "Co", "Co", "Co", "Co", "Co", "Co", "Co"], "cell": [[7.4136, -0.0, -0.0], [-1.2356, 7.573413, -0.0], [-1.215007, 3.408036, 18.323157]], "positions": [[-0.071308, 6.622977, 14.481164], [2.400143, 10.134631, 14.23582], [1.165683, 8.470798, 15.61734], [-0.070311, 4.372035, 15.399248], [2.402095, 10.296046, 16.721732], [1.16606, 6.199172, 16.549107], [-0.068477, 4.54036, 17.865821], [-0.068237, 8.03134, 17.679883], [2.383431, 2.960263, 0.669732], [2.383671, 6.451243, 0.483794], [1.149134, 4.792431, 1.800508], [-0.086902, 0.695556, 1.627882], [2.385504, 6.619567, 2.950367], [1.149511, 2.520805, 2.732275], [-0.084949, 0.856972, 4.113794], [2.386501, 4.368625, 3.86845], [3.635179, 8.303129, 13.210129], [1.162331, 4.779273, 13.293184], [-0.075213, 2.949952, 12.064503], [-0.074289, 6.498415, 12.054003], [1.15883, 4.775444, 10.830948], [1.159183, 8.288173, 10.879035], [2.392717, 6.615387, 9.615849], [1.15929, 2.550564, 9.904503], [1.155904, 8.441039, 8.445111], [-0.077523, 4.376215, 8.733765], [1.156011, 2.70343, 7.470579], [1.156364, 6.216159, 7.518666], [2.389483, 4.493188, 6.295611], [2.390407, 8.041651, 6.285111], [1.152863, 6.21233, 5.05643], [1.151215, 2.688474, 5.139485], [2.399892, 6.622977, 14.481164], [4.871343, 10.134631, 14.23582], [3.636883, 8.470798, 15.61734], [2.400889, 4.372035, 15.399248], [4.873295, 10.296046, 16.721732], [3.63726, 6.199172, 16.549107], [2.402723, 4.54036, 17.865821], [2.402963, 8.03134, 17.679883], [4.854631, 2.960263, 0.669732], [4.854871, 6.451243, 0.483794], [3.620334, 4.792431, 1.800508], [2.384298, 0.695556, 1.627882], [4.856704, 6.619567, 2.950367], [3.620711, 2.520805, 2.732275], [2.386251, 0.856972, 4.113794], [4.857701, 4.368625, 3.86845], [-1.307221, 8.303129, 13.210129], [3.633531, 4.779273, 13.293184], [2.395987, 2.949952, 12.064503], [2.396911, 6.498415, 12.054003], [3.63003, 4.775444, 10.830948], [3.630383, 8.288173, 10.879035], [4.863917, 6.615387, 9.615849], [3.63049, 2.550564, 9.904503], [3.627104, 8.441039, 8.445111], [2.393677, 4.376215, 8.733765], [3.627211, 2.70343, 7.470579], [3.627564, 6.216159, 7.518666], [4.860683, 4.493188, 6.295611], [4.861607, 8.041651, 6.285111], [3.624063, 6.21233, 5.05643], [3.622415, 2.688474, 5.139485], [4.871092, 6.622977, 14.481164], [-0.071057, 10.134631, 14.23582], [-1.305517, 8.470798, 15.61734], [4.872089, 4.372035, 15.399248], [-0.069105, 10.296046, 16.721732], [-1.30514, 6.199172, 16.549107], [4.873923, 4.54036, 17.865821], [4.874163, 8.03134, 17.679883], [-0.087769, 2.960263, 0.669732], [-0.087529, 6.451243, 0.483794], [6.091534, 4.792431, 1.800508], [4.855498, 0.695556, 1.627882], [-0.085696, 6.619567, 2.950367], [6.091911, 2.520805, 2.732275], [4.857451, 0.856972, 4.113794], [-0.084699, 4.368625, 3.86845], [1.163979, 8.303129, 13.210129], [6.104731, 4.779273, 13.293184], [4.867187, 2.949952, 12.064503], [4.868111, 6.498415, 12.054003], [6.10123, 4.775444, 10.830948], [-1.312017, 8.288173, 10.879035], [-0.078483, 6.615387, 9.615849], [6.10169, 2.550564, 9.904503], [-1.315296, 8.441039, 8.445111], [4.864877, 4.376215, 8.733765], [6.098411, 2.70343, 7.470579], [6.098764, 6.216159, 7.518666], [-0.081717, 4.493188, 6.295611], [-0.080793, 8.041651, 6.285111], [6.095263, 6.21233, 5.05643], [6.093615, 2.688474, 5.139485]]}, "relaxed_by_dft_angstrom": {"symbols": ["Co", "Co", "Co", "Co", "Co", "Co", "Co", "Co", "Co", "Co", "Co", "Co", "Co", "Co", "Co", "Co", "Co", "Co", "Co", "Co", "Co", "Co", "Co", "Co", "Co", "Co", "Co", "Co", "Co", "Co", "Co", "Co", "Co", "Co", "Co", "Co", "Co", "Co", "Co", "Co", "Co", "Co", "Co", "Co", "Co", "Co", "Co", "Co", "Co", "Co", "Co", "Co", "Co", "Co", "Co", "Co", "Co", "Co", "Co", "Co", "Co", "Co", "Co", "Co", "Co", "Co", "Co", "Co", "Co", "Co", "Co", "Co", "Co", "Co", "Co", "Co", "Co", "Co", "Co", "Co", "Co", "Co", "Co", "Co", "Co", "Co", "Co", "Co", "Co", "Co", "Co", "Co", "Co", "Co", "Co", "Co"], "cell": [[7.4136, 0.0, 0.0], [-1.2356, 7.573413, 0.0], [-1.215007, 3.408036, 18.323157]], "positions": [[-0.06932, 6.64885, 14.47396], [2.400984, 10.188951, 14.239893], [1.166637, 8.493924, 15.610114], [-0.069882, 4.396785, 15.414468], [2.402877, 10.306472, 16.720107], [1.166482, 6.215333, 16.553379], [-0.067511, 4.54457, 17.866509], [-0.068581, 8.035026, 17.674411], [2.383775, 2.956576, 0.675203], [2.382705, 6.447033, 0.483105], [1.148712, 4.776269, 1.796236], [-0.087683, 0.68513, 1.629508], [2.385076, 6.594818, 2.935146], [1.148557, 2.497679, 2.739501], [-0.08579, 0.802652, 4.109722], [2.384514, 4.342753, 3.875654], [3.637808, 8.35349, 13.205769], [1.164238, 4.825351, 13.292336], [-0.073833, 2.960245, 12.063854], [-0.073758, 6.544958, 12.053278], [1.159217, 4.806254, 10.841246], [1.15712, 8.32475, 10.874947], [2.392562, 6.612077, 9.636264], [1.158405, 2.586865, 9.895426], [1.156789, 8.404738, 8.454189], [-0.077368, 4.379525, 8.713351], [1.158074, 2.666853, 7.474667], [1.155977, 6.185349, 7.508368], [2.388952, 4.446644, 6.296336], [2.389027, 8.031358, 6.285761], [1.150956, 6.166251, 5.057279], [1.148586, 2.638112, 5.143846], [2.40188, 6.64885, 14.47396], [4.872184, 10.188951, 14.239893], [3.637837, 8.493924, 15.610114], [2.401318, 4.396785, 15.414468], [4.874077, 10.306472, 16.720107], [3.637682, 6.215333, 16.553379], [2.403689, 4.54457, 17.866509], [2.402619, 8.035026, 17.674411], [4.854975, 2.956576, 0.675203], [4.853905, 6.447033, 0.483105], [3.619912, 4.776269, 1.796236], [2.383517, 0.68513, 1.629508], [4.856276, 6.594818, 2.935146], [3.619757, 2.497679, 2.739501], [2.38541, 0.802652, 4.109722], [4.855714, 4.342753, 3.875654], [-1.304592, 8.35349, 13.205769], [3.635438, 4.825351, 13.292336], [2.397367, 2.960245, 12.063854], [2.397442, 6.544958, 12.053278], [3.630417, 4.806254, 10.841246], [3.62832, 8.32475, 10.874947], [4.863762, 6.612077, 9.636264], [3.629605, 2.586865, 9.895426], [3.627989, 8.404738, 8.454189], [2.393832, 4.379525, 8.713351], [3.629274, 2.666853, 7.474667], [3.627177, 6.185349, 7.508368], [4.860152, 4.446644, 6.296336], [4.860227, 8.031358, 6.285761], [3.622156, 6.166251, 5.057279], [3.619786, 2.638112, 5.143846], [4.87308, 6.64885, 14.47396], [-0.070216, 10.188951, 14.239893], [-1.304563, 8.493924, 15.610114], [4.872518, 4.396785, 15.414468], [-0.068323, 10.306472, 16.720107], [-1.304718, 6.215333, 16.553379], [4.874889, 4.54457, 17.866509], [4.873819, 8.035026, 17.674411], [-0.087425, 2.956576, 0.675203], [-0.088495, 6.447033, 0.483105], [6.091112, 4.776269, 1.796236], [4.854717, 0.68513, 1.629508], [-0.086124, 6.594818, 2.935146], [6.090957, 2.497679, 2.739501], [4.85661, 0.802652, 4.109722], [-0.086686, 4.342753, 3.875654], [1.166608, 8.35349, 13.205769], [6.106638, 4.825351, 13.292336], [4.868567, 2.960245, 12.063854], [4.868642, 6.544958, 12.053278], [6.101617, 4.806254, 10.841246], [-1.31408, 8.32475, 10.874947], [-0.078638, 6.612077, 9.636264], [6.100805, 2.586865, 9.895426], [-1.314411, 8.404738, 8.454189], [4.865032, 4.379525, 8.713351], [6.100474, 2.666853, 7.474667], [6.098377, 6.185349, 7.508368], [-0.082248, 4.446644, 6.296336], [-0.082173, 8.031358, 6.285761], [6.093356, 6.166251, 5.057279], [6.090986, 2.638112, 5.143846]]}}, {"cell": "(10-13) twin boundary with one Bi", "site": "in place of one Co, 0.0 Å from site 4, with like sites only 2.47 Å apart, 12 neighbours at 2.59–2.69 Å and the next at 3.49", "energy_from_the_grain_eV": -0.744, "dft_version": "0.2.0", "k_mesh": [5, 4, 2], "energy_eV": -499901.5039364405, "stress_GPa": [[-2.1534, -0.0049, 0.0402], [-0.0049, -2.3663, 0.7453], [0.0402, 0.7453, -4.3873]], "total_site_moment_bohr_magnetons": 179.55, "start_made_by": "relaxation in the learned potential PET-OMat", "start_angstrom": {"symbols": ["Co", "Co", "Co", "Co", "Co", "Co", "Co", "Co", "Co", "Co", "Co", "Co", "Co", "Co", "Co", "Co", "Co", "Co", "Co", "Co", "Co", "Co", "Co", "Co", "Co", "Co", "Co", "Co", "Co", "Bi", "Co", "Co", "Co", "Co", "Co", "Co", "Co", "Co", "Co", "Co", "Co", "Co", "Co", "Co", "Co", "Co", "Co", "Co", "Co", "Co", "Co", "Co", "Co", "Co", "Co", "Co", "Co", "Co", "Co", "Co", "Co", "Co", "Co", "Co", "Co", "Co", "Co", "Co", "Co", "Co", "Co", "Co", "Co", "Co", "Co", "Co", "Co", "Co", "Co", "Co", "Co", "Co", "Co", "Co", "Co", "Co", "Co", "Co", "Co", "Co", "Co", "Co", "Co", "Co", "Co", "Co"], "cell": [[7.4136, 0.0, 0.0], [-1.2356, 7.573413, 0.0], [-1.215007, 3.408036, 18.323157]], "positions": [[-0.066061, 6.657421, 14.486733], [2.404189, 10.197215, 14.254831], [1.16931, 8.501811, 15.622187], [-0.067013, 4.403756, 15.420862], [2.404725, 10.313981, 16.721065], [1.168458, 6.221251, 16.553409], [-0.06805, 4.550236, 17.855815], [-0.067841, 8.040264, 17.667912], [2.382184, 2.963463, 0.659989], [2.383376, 6.450004, 0.469992], [1.146456, 4.783054, 1.775496], [-0.084795, 0.690894, 1.613101], [2.385311, 6.595711, 2.911835], [1.139017, 2.508972, 2.715919], [-0.083633, 0.789101, 4.097289], [2.369954, 4.348255, 3.841188], [3.642758, 8.358977, 13.240714], [1.165867, 4.833071, 13.311262], [-0.072577, 2.967296, 12.090652], [-0.074149, 6.550234, 12.079114], [1.157483, 4.816385, 10.870225], [1.149362, 8.332767, 10.927202], [2.39143, 6.620708, 9.669551], [1.147292, 2.59901, 9.926626], [1.111876, 8.449627, 8.594329], [-0.081833, 4.371834, 8.734233], [1.153727, 2.669475, 7.48637], [1.107352, 6.112603, 7.582462], [2.380995, 4.450991, 6.300001], [2.390084, 8.085572, 6.291815], [1.102452, 6.090987, 4.990286], [1.143951, 2.636657, 5.138567], [2.40577, 6.653838, 14.489699], [4.875586, 10.195831, 14.252823], [3.639525, 8.501379, 15.622007], [2.403616, 4.402506, 15.420079], [4.876469, 10.312462, 16.717296], [3.641539, 6.220514, 16.553014], [2.405038, 4.553555, 17.853338], [2.404809, 8.038411, 17.670566], [4.858702, 2.963112, 0.658176], [4.858217, 6.449285, 0.467694], [3.62069, 4.785498, 1.77618], [2.382753, 0.686219, 1.594255], [4.86459, 6.595464, 2.90188], [3.622432, 2.504193, 2.703818], [2.343099, 0.83552, 3.979365], [4.874898, 4.351894, 3.843975], [-1.29892, 8.362402, 13.21628], [3.638028, 4.832983, 13.310625], [2.396217, 2.971021, 12.089344], [2.397487, 6.549913, 12.078409], [3.630531, 4.820003, 10.870037], [3.625593, 8.333111, 10.929911], [4.868841, 6.61704, 9.675703], [3.629654, 2.595621, 9.936866], [3.672197, 8.447993, 8.593741], [2.378476, 4.388679, 8.756548], [3.626908, 2.786873, 7.562173], [3.672241, 6.10514, 7.582363], [4.876283, 4.42608, 6.299052], [4.963899, 8.001716, 6.288395], [3.667548, 6.083745, 4.990542], [3.617707, 2.763668, 5.061498], [4.878369, 6.657026, 14.487116], [-0.067205, 10.195861, 14.253071], [-1.301804, 8.501998, 15.61309], [4.875052, 4.403627, 15.420626], [-0.06661, 10.313503, 16.719418], [-1.301423, 6.222291, 16.551101], [4.880197, 4.549899, 17.856133], [4.877387, 8.03891, 17.665726], [-0.085699, 2.960412, 0.65652], [-0.089132, 6.450629, 0.467394], [6.09434, 4.774576, 1.772428], [4.856829, 0.686158, 1.592369], [-0.093624, 6.588079, 2.904597], [6.100556, 2.499479, 2.712044], [4.898266, 0.833029, 3.979668], [-0.090745, 4.332439, 3.861443], [1.174218, 8.359947, 13.239523], [6.109411, 4.832854, 13.312651], [4.870596, 2.970261, 12.090634], [4.871619, 6.550187, 12.078848], [6.103252, 4.808373, 10.872659], [-1.315463, 8.330052, 10.892741], [-0.086581, 6.607775, 9.6743], [6.108263, 2.589323, 9.929445], [-1.311994, 8.392275, 8.468676], [4.883544, 4.390737, 8.751625], [6.106408, 2.661255, 7.488951], [6.099008, 6.161354, 7.533042], [-0.089668, 4.430062, 6.298312], [-0.185613, 8.009977, 6.285695], [6.093809, 6.142492, 5.039847], [6.097109, 2.628882, 5.133909]]}, "relaxed_by_dft_angstrom": {"symbols": ["Co", "Co", "Co", "Co", "Co", "Co", "Co", "Co", "Co", "Co", "Co", "Co", "Co", "Co", "Co", "Co", "Co", "Co", "Co", "Co", "Co", "Co", "Co", "Co", "Co", "Co", "Co", "Co", "Co", "Bi", "Co", "Co", "Co", "Co", "Co", "Co", "Co", "Co", "Co", "Co", "Co", "Co", "Co", "Co", "Co", "Co", "Co", "Co", "Co", "Co", "Co", "Co", "Co", "Co", "Co", "Co", "Co", "Co", "Co", "Co", "Co", "Co", "Co", "Co", "Co", "Co", "Co", "Co", "Co", "Co", "Co", "Co", "Co", "Co", "Co", "Co", "Co", "Co", "Co", "Co", "Co", "Co", "Co", "Co", "Co", "Co", "Co", "Co", "Co", "Co", "Co", "Co", "Co", "Co", "Co", "Co"], "cell": [[7.4136, 0.0, 0.0], [-1.2356, 7.573413, 0.0], [-1.215007, 3.408036, 18.323157]], "positions": [[-0.065566, 6.652619, 14.483788], [2.405373, 10.190218, 14.264271], [1.169753, 8.503803, 15.615563], [-0.066371, 4.400487, 15.421769], [2.40539, 10.315326, 16.71717], [1.168754, 6.214429, 16.557835], [-0.067667, 4.55292, 17.846143], [-0.068189, 8.036716, 17.671328], [2.380241, 2.970072, 0.647503], [2.383172, 6.442057, 0.473708], [1.147874, 4.787977, 1.767], [-0.084865, 0.68642, 1.617974], [2.388373, 6.610006, 2.90629], [1.141339, 2.502066, 2.717404], [-0.082674, 0.809683, 4.077916], [2.373145, 4.339561, 3.840871], [3.643525, 8.346499, 13.254645], [1.165381, 4.819671, 13.300838], [-0.072777, 2.952643, 12.092283], [-0.074882, 6.538208, 12.082782], [1.156332, 4.805161, 10.87488], [1.147532, 8.322744, 10.937186], [2.392289, 6.635156, 9.669843], [1.14748, 2.586922, 9.921022], [1.115748, 8.483469, 8.610747], [-0.085891, 4.364259, 8.740291], [1.148653, 2.687555, 7.485032], [1.09522, 6.115413, 7.577892], [2.374029, 4.480638, 6.299552], [2.386718, 8.054035, 6.296212], [1.096155, 6.094377, 4.993272], [1.141791, 2.653591, 5.136311], [2.406545, 6.646292, 14.486516], [4.878292, 10.189228, 14.25757], [3.639502, 8.504016, 15.616522], [2.403844, 4.396992, 15.422529], [4.877687, 10.31522, 16.708628], [3.641603, 6.213765, 16.558324], [2.405915, 4.560812, 17.839599], [2.405362, 8.029549, 17.677292], [4.861432, 2.968255, 0.646768], [4.860491, 6.444291, 0.470009], [3.621963, 4.793884, 1.768802], [2.383578, 0.676995, 1.597812], [4.864436, 6.599973, 2.898939], [3.622689, 2.501858, 2.695455], [2.349963, 0.862952, 3.975511], [4.879094, 4.340317, 3.844164], [-1.296558, 8.352074, 13.222074], [3.639806, 4.819163, 13.300201], [2.395285, 2.962263, 12.094734], [2.39552, 6.531303, 12.081612], [3.62929, 4.816752, 10.876884], [3.62323, 8.322916, 10.941643], [4.862206, 6.618334, 9.673595], [3.626116, 2.596892, 9.953351], [3.663737, 8.481059, 8.610345], [2.379256, 4.384137, 8.75676], [3.622677, 2.796889, 7.563029], [3.681388, 6.109797, 7.576702], [4.886571, 4.447643, 6.297936], [4.973539, 7.998785, 6.290716], [3.675093, 6.086914, 4.994898], [3.619045, 2.781188, 5.059755], [4.878749, 6.650827, 14.483973], [-0.068019, 10.188055, 14.259862], [-1.301515, 8.50147, 15.605976], [4.874981, 4.399363, 15.424021], [-0.066057, 10.315334, 16.713274], [-1.301461, 6.21546, 16.557928], [4.88077, 4.552545, 17.846391], [4.87918, 8.036155, 17.668981], [-0.084433, 2.964377, 0.642598], [-0.088349, 6.44946, 0.466398], [6.095517, 4.784301, 1.761428], [4.857279, 0.675207, 1.596335], [-0.094074, 6.592415, 2.899257], [6.101381, 2.493624, 2.714891], [4.89214, 0.859229, 3.97684], [-0.091178, 4.32583, 3.856744], [1.177722, 8.349529, 13.25109], [6.111581, 4.820569, 13.302702], [4.871637, 2.959375, 12.096968], [4.87368, 6.536526, 12.083532], [6.100334, 4.803527, 10.879397], [-1.319059, 8.315906, 10.891728], [-0.086703, 6.610793, 9.672274], [6.103876, 2.579116, 9.924816], [-1.313929, 8.411916, 8.479671], [4.882389, 4.37948, 8.752339], [6.109914, 2.672295, 7.484281], [6.098632, 6.165952, 7.530275], [-0.092629, 4.446317, 6.295383], [-0.203757, 8.015435, 6.291199], [6.095943, 6.155526, 5.046866], [6.106222, 2.63985, 5.134875]]}}, {"cell": "(10-13) twin boundary with one Bi", "site": "in place of one Co, 0.1 Å from site 7, with like sites only 2.45 Å apart, 12 neighbours at 2.57–2.68 Å and the next at 3.43", "energy_from_the_grain_eV": -0.271, "dft_version": "0.2.0", "k_mesh": [5, 4, 2], "energy_eV": -499901.0275720541, "stress_GPa": [[-1.9029, 0.0066, 0.0229], [0.0066, -2.9502, 0.6965], [0.0229, 0.6965, -4.4453]], "total_site_moment_bohr_magnetons": 179.6, "start_made_by": "relaxation in the learned potential PET-OMat", "start_angstrom": {"symbols": ["Co", "Co", "Co", "Co", "Co", "Co", "Co", "Co", "Co", "Co", "Co", "Co", "Co", "Co", "Co", "Co", "Co", "Bi", "Co", "Co", "Co", "Co", "Co", "Co", "Co", "Co", "Co", "Co", "Co", "Co", "Co", "Co", "Co", "Co", "Co", "Co", "Co", "Co", "Co", "Co", "Co", "Co", "Co", "Co", "Co", "Co", "Co", "Co", "Co", "Co", "Co", "Co", "Co", "Co", "Co", "Co", "Co", "Co", "Co", "Co", "Co", "Co", "Co", "Co", "Co", "Co", "Co", "Co", "Co", "Co", "Co", "Co", "Co", "Co", "Co", "Co", "Co", "Co", "Co", "Co", "Co", "Co", "Co", "Co", "Co", "Co", "Co", "Co", "Co", "Co", "Co", "Co", "Co", "Co", "Co", "Co"], "cell": [[7.4136, 0.0, 0.0], [-1.2356, 7.573413, 0.0], [-1.215007, 3.408036, 18.323157]], "positions": [[-0.109958, 6.735314, 14.54565], [2.407587, 10.194244, 14.259151], [1.184168, 8.492431, 15.656334], [-0.114712, 4.383387, 15.543732], [2.41449, 10.300296, 16.759572], [1.170633, 6.217965, 16.581259], [-0.066189, 4.551514, 17.913297], [-0.066602, 8.032906, 17.702836], [2.385523, 2.961312, 0.695104], [2.385961, 6.446843, 0.510354], [1.1487, 4.778992, 1.810982], [-0.08924, 0.686846, 1.650523], [2.385734, 6.595579, 2.945763], [1.149718, 2.498219, 2.746183], [-0.086529, 0.803729, 4.113814], [2.383326, 4.343352, 3.876453], [3.65292, 8.383603, 13.213507], [1.168769, 4.791272, 13.275202], [-0.135682, 2.844032, 11.971573], [-0.138157, 6.649771, 11.991547], [1.159274, 4.818604, 10.685074], [1.154692, 8.313874, 10.838047], [2.399914, 6.623881, 9.602634], [1.158386, 2.587434, 9.854108], [1.158776, 8.408986, 8.430643], [-0.08902, 4.382086, 8.674923], [1.159903, 2.668116, 7.450664], [1.156936, 6.186733, 7.490525], [2.388686, 4.450166, 6.280592], [2.389176, 8.031082, 6.277115], [1.150672, 6.16827, 5.052986], [1.144879, 2.638814, 5.13583], [2.454857, 6.735069, 14.540266], [4.870826, 10.206829, 14.265594], [3.646622, 8.5143, 15.632897], [2.45381, 4.381825, 15.544269], [4.868696, 10.309762, 16.766171], [3.649055, 6.229689, 16.592892], [2.40823, 4.551585, 17.911434], [2.408193, 8.034339, 17.705039], [4.857902, 2.96076, 0.700941], [4.854224, 6.450117, 0.513952], [3.620632, 4.777538, 1.812785], [2.385266, 0.683677, 1.652317], [4.856036, 6.594932, 2.947803], [3.619977, 2.498089, 2.748699], [2.384802, 0.804282, 4.113826], [4.854044, 4.342889, 3.881646], [-1.31571, 8.362937, 13.213397], [3.733968, 4.843163, 13.307524], [2.455785, 2.828498, 11.975705], [2.470196, 6.64934, 11.991022], [3.632274, 4.811871, 10.833807], [3.630519, 8.354016, 10.856772], [4.858071, 6.614931, 9.623784], [3.637134, 2.596908, 9.859498], [3.631316, 8.408235, 8.437296], [2.407575, 4.383897, 8.675404], [3.635585, 2.667293, 7.457031], [3.629887, 6.190843, 7.491289], [4.859451, 4.448901, 6.291218], [4.859013, 8.033458, 6.275836], [3.622065, 6.166779, 5.054352], [3.615522, 2.638638, 5.139946], [4.874226, 6.664866, 14.497011], [-0.066139, 10.055279, 14.366848], [-1.323685, 8.490081, 15.653513], [4.874512, 4.405109, 15.45576], [-0.067964, 10.307369, 16.76873], [-1.310284, 6.220912, 16.594915], [4.875032, 4.547341, 17.896638], [4.872717, 8.043106, 17.709855], [-0.089081, 2.962476, 0.699823], [-0.088674, 6.447162, 0.512965], [6.090121, 4.778943, 1.815627], [4.857665, 0.686475, 1.651346], [-0.08663, 6.596303, 2.946395], [6.091569, 2.499061, 2.7507], [4.855551, 0.803925, 4.114077], [-0.08728, 4.343868, 3.87683], [1.176472, 8.345317, 13.215384], [6.015213, 4.850228, 13.306351], [4.870368, 2.976494, 12.061768], [4.866522, 6.582706, 12.044138], [6.098795, 4.818854, 10.832391], [-1.317681, 8.323873, 10.839417], [-0.08186, 6.618448, 9.595902], [6.09237, 2.608127, 9.856126], [-1.317876, 8.411468, 8.43384], [4.865283, 4.390882, 8.702972], [6.098257, 2.667779, 7.455807], [6.094755, 6.191006, 7.49255], [-0.083148, 4.450789, 6.280712], [-0.083046, 8.031132, 6.277188], [6.092011, 6.167061, 5.05488], [6.088092, 2.639501, 5.139408]]}, "relaxed_by_dft_angstrom": {"symbols": ["Co", "Co", "Co", "Co", "Co", "Co", "Co", "Co", "Co", "Co", "Co", "Co", "Co", "Co", "Co", "Co", "Co", "Bi", "Co", "Co", "Co", "Co", "Co", "Co", "Co", "Co", "Co", "Co", "Co", "Co", "Co", "Co", "Co", "Co", "Co", "Co", "Co", "Co", "Co", "Co", "Co", "Co", "Co", "Co", "Co", "Co", "Co", "Co", "Co", "Co", "Co", "Co", "Co", "Co", "Co", "Co", "Co", "Co", "Co", "Co", "Co", "Co", "Co", "Co", "Co", "Co", "Co", "Co", "Co", "Co", "Co", "Co", "Co", "Co", "Co", "Co", "Co", "Co", "Co", "Co", "Co", "Co", "Co", "Co", "Co", "Co", "Co", "Co", "Co", "Co", "Co", "Co", "Co", "Co", "Co", "Co"], "cell": [[7.4136, 0.0, 0.0], [-1.2356, 7.573413, 0.0], [-1.215007, 3.408036, 18.323157]], "positions": [[-0.121801, 6.746266, 14.550073], [2.405476, 10.186934, 14.268275], [1.181857, 8.503663, 15.656761], [-0.107889, 4.373237, 15.546007], [2.413913, 10.311941, 16.755495], [1.168303, 6.211616, 16.589995], [-0.066929, 4.561386, 17.913333], [-0.06831, 8.02577, 17.711823], [2.386073, 2.971424, 0.691753], [2.388499, 6.442536, 0.522526], [1.148825, 4.786242, 1.80738], [-0.090657, 0.684998, 1.660914], [2.384738, 6.59904, 2.94619], [1.150047, 2.496113, 2.753784], [-0.08612, 0.806374, 4.112013], [2.381147, 4.344113, 3.881073], [3.64894, 8.393962, 13.207463], [1.169059, 4.780728, 13.268092], [-0.128788, 2.832312, 11.963765], [-0.140589, 6.639613, 11.990058], [1.160209, 4.800312, 10.66251], [1.159194, 8.29059, 10.81723], [2.40294, 6.623591, 9.581797], [1.163043, 2.57945, 9.848579], [1.162892, 8.415901, 8.420666], [-0.088894, 4.388682, 8.67699], [1.162702, 2.675063, 7.45091], [1.15984, 6.19554, 7.491458], [2.391915, 4.455413, 6.277378], [2.389045, 8.037796, 6.278014], [1.149435, 6.174731, 5.057516], [1.142459, 2.646122, 5.133129], [2.462592, 6.744639, 14.549854], [4.87099, 10.20353, 14.272696], [3.646223, 8.529446, 15.627166], [2.448113, 4.37197, 15.54602], [4.866668, 10.322816, 16.762047], [3.648384, 6.2298, 16.60327], [2.407675, 4.558629, 17.91174], [2.408448, 8.030463, 17.718096], [4.856741, 2.960654, 0.707101], [4.853326, 6.452395, 0.524458], [3.620974, 4.782039, 1.810364], [2.384939, 0.679296, 1.663739], [4.856378, 6.597966, 2.944253], [3.618679, 2.497568, 2.755615], [2.383424, 0.807006, 4.11572], [4.85297, 4.343845, 3.886158], [-1.325208, 8.349746, 13.207943], [3.741999, 4.830967, 13.298882], [2.449144, 2.802648, 11.980808], [2.476541, 6.64222, 11.991505], [3.629515, 4.79794, 10.836492], [3.639906, 8.360228, 10.857183], [4.856488, 6.603797, 9.623034], [3.634735, 2.590942, 9.853668], [3.634216, 8.406274, 8.436545], [2.411187, 4.391738, 8.677561], [3.642505, 2.668767, 7.456596], [3.633171, 6.201778, 7.481408], [4.859529, 4.452851, 6.290785], [4.860673, 8.041498, 6.274709], [3.621739, 6.174168, 5.057756], [3.613926, 2.645869, 5.13706], [4.8706, 6.686176, 14.50812], [-0.064076, 10.037665, 14.373069], [-1.32459, 8.502078, 15.650493], [4.873289, 4.411994, 15.460609], [-0.067728, 10.313499, 16.779135], [-1.31172, 6.216391, 16.604798], [4.873997, 4.554253, 17.897896], [4.872091, 8.037575, 17.724009], [-0.090405, 2.968988, 0.699423], [-0.092128, 6.444735, 0.524744], [6.089003, 4.783135, 1.812007], [4.856931, 0.683437, 1.662727], [-0.086469, 6.600394, 2.944799], [6.091727, 2.498136, 2.75956], [4.854597, 0.808154, 4.110982], [-0.086544, 4.343944, 3.880267], [1.178712, 8.307584, 13.222094], [6.006936, 4.841568, 13.297521], [4.870543, 2.984562, 12.05044], [4.862752, 6.573325, 12.046771], [6.099876, 4.808954, 10.832749], [-1.322796, 8.30384, 10.818993], [-0.081516, 6.616677, 9.571321], [6.095539, 2.601351, 9.847774], [-1.315533, 8.412078, 8.42564], [4.868072, 4.395633, 8.699909], [6.101643, 2.669572, 7.45323], [6.094546, 6.19751, 7.48482], [-0.084712, 4.457005, 6.278466], [-0.081992, 8.035964, 6.279447], [6.090751, 6.173126, 5.058334], [6.08618, 2.646726, 5.136927]]}}, {"cell": "(10-13) twin boundary with one Bi", "site": "in place of one Co, 0.1 Å from site 1, with like sites only 2.33 Å apart, 11 neighbours at 2.50–2.65 Å and the next at 3.35", "energy_from_the_grain_eV": -0.24, "dft_version": "0.2.0", "k_mesh": [5, 4, 2], "energy_eV": -499901.0296794921, "stress_GPa": [[-1.6223, -0.0258, 0.041], [-0.0258, -3.2206, 0.3428], [0.041, 0.3428, -3.8693]], "total_site_moment_bohr_magnetons": 179.3, "start_made_by": "relaxation in the learned potential PET-OMat", "start_angstrom": {"symbols": ["Co", "Co", "Co", "Co", "Co", "Co", "Co", "Co", "Co", "Co", "Co", "Co", "Co", "Co", "Co", "Co", "Co", "Co", "Co", "Co", "Co", "Co", "Co", "Co", "Co", "Co", "Co", "Co", "Co", "Co", "Co", "Co", "Co", "Co", "Co", "Co", "Co", "Co", "Co", "Co", "Co", "Co", "Co", "Co", "Co", "Co", "Co", "Co", "Co", "Co", "Co", "Co", "Co", "Co", "Co", "Co", "Co", "Co", "Co", "Co", "Co", "Co", "Co", "Bi", "Co", "Co", "Co", "Co", "Co", "Co", "Co", "Co", "Co", "Co", "Co", "Co", "Co", "Co", "Co", "Co", "Co", "Co", "Co", "Co", "Co", "Co", "Co", "Co", "Co", "Co", "Co", "Co", "Co", "Co", "Co", "Co"], "cell": [[7.4136, 0.0, 0.0], [-1.2356, 7.573413, 0.0], [-1.215007, 3.408036, 18.323157]], "positions": [[-0.065807, 6.661196, 14.480014], [2.404262, 10.198644, 14.248379], [1.169311, 8.502322, 15.610729], [-0.067559, 4.404092, 15.415479], [2.405259, 10.311329, 16.715032], [1.169357, 6.218412, 16.543337], [-0.067448, 4.545614, 17.851461], [-0.067915, 8.037253, 17.657112], [2.376813, 2.956284, 0.645382], [2.384886, 6.444192, 0.464016], [1.144531, 4.77357, 1.761828], [-0.085178, 0.68826, 1.610544], [2.384795, 6.591738, 2.90755], [1.148218, 2.498415, 2.721299], [-0.083024, 0.784581, 4.087504], [2.339607, 4.407205, 3.812725], [3.643629, 8.36499, 13.219202], [1.165124, 4.839173, 13.307533], [-0.073488, 2.971541, 12.076704], [-0.074604, 6.558303, 12.071191], [1.152297, 4.818161, 10.868603], [1.14412, 8.335765, 10.898851], [2.390002, 6.636331, 9.667883], [1.156899, 2.59957, 9.911038], [1.150213, 8.406801, 8.479804], [-0.082806, 4.379762, 8.729265], [1.158321, 2.678686, 7.489004], [1.129671, 6.184966, 7.549616], [2.33145, 4.524796, 6.382849], [2.391405, 7.865767, 6.37211], [1.141712, 6.149155, 5.054812], [1.038402, 2.645085, 5.128988], [2.405755, 6.660158, 14.48027], [4.876537, 10.198264, 14.246459], [3.63949, 8.501614, 15.61044], [2.403362, 4.4028, 15.415994], [4.876144, 10.309861, 16.71158], [3.640989, 6.217237, 16.543574], [2.40549, 4.547332, 17.852544], [2.405108, 8.035361, 17.660573], [4.864879, 2.955618, 0.644931], [4.858168, 6.443079, 0.463418], [3.622266, 4.768933, 1.775515], [2.380765, 0.676235, 1.597093], [4.864588, 6.584157, 2.902449], [3.621304, 2.490938, 2.618958], [2.314927, 0.707381, 4.036188], [4.906334, 4.407231, 3.813409], [-1.298479, 8.366652, 13.212774], [3.637617, 4.839094, 13.309917], [2.391662, 2.978623, 12.092269], [2.395555, 6.557563, 12.071819], [3.630898, 4.828531, 10.877825], [3.627979, 8.337441, 10.90229], [4.865339, 6.634141, 9.666541], [3.628306, 2.598765, 9.97889], [3.633333, 8.405259, 8.476685], [2.379233, 4.413185, 8.774532], [3.629284, 2.715337, 7.697126], [3.63879, 6.17642, 7.555664], [4.924389, 4.523981, 6.378653], [4.858798, 8.020782, 6.291105], [3.62697, 6.125301, 5.058639], [3.62185, 2.568854, 5.217733], [4.878142, 6.660863, 14.480765], [-0.068575, 10.198592, 14.247232], [-1.301644, 8.502181, 15.60676], [4.875909, 4.403817, 15.415587], [-0.06629, 10.311447, 16.714351], [-1.301415, 6.219755, 16.547749], [4.879764, 4.543933, 17.852749], [4.877592, 8.036514, 17.654914], [-0.085768, 2.95391, 0.661406], [-0.089942, 6.446605, 0.461779], [6.09721, 4.763173, 1.756856], [4.859543, 0.675597, 1.596893], [-0.090882, 6.577434, 2.901089], [6.091607, 2.49363, 2.723383], [4.927872, 0.69574, 4.044897], [-0.088813, 4.368728, 3.845054], [1.173025, 8.365965, 13.21852], [6.110128, 4.838735, 13.30781], [4.874663, 2.978431, 12.092708], [4.872774, 6.557748, 12.072293], [6.106395, 4.817033, 10.869346], [-1.316224, 8.340577, 10.888457], [-0.084911, 6.617311, 9.663551], [6.098481, 2.596998, 9.91136], [-1.315016, 8.422673, 8.471195], [4.881758, 4.411076, 8.772022], [6.097855, 2.672133, 7.486087], [6.108398, 6.212854, 7.529367], [-0.086468, 4.4565, 6.30096], [-0.084536, 8.038763, 6.293215], [6.099743, 6.177453, 5.056253], [6.204286, 2.636716, 5.129979]]}, "relaxed_by_dft_angstrom": {"symbols": ["Co", "Co", "Co", "Co", "Co", "Co", "Co", "Co", "Co", "Co", "Co", "Co", "Co", "Co", "Co", "Co", "Co", "Co", "Co", "Co", "Co", "Co", "Co", "Co", "Co", "Co", "Co", "Co", "Co", "Co", "Co", "Co", "Co", "Co", "Co", "Co", "Co", "Co", "Co", "Co", "Co", "Co", "Co", "Co", "Co", "Co", "Co", "Co", "Co", "Co", "Co", "Co", "Co", "Co", "Co", "Co", "Co", "Co", "Co", "Co", "Co", "Co", "Co", "Bi", "Co", "Co", "Co", "Co", "Co", "Co", "Co", "Co", "Co", "Co", "Co", "Co", "Co", "Co", "Co", "Co", "Co", "Co", "Co", "Co", "Co", "Co", "Co", "Co", "Co", "Co", "Co", "Co", "Co", "Co", "Co", "Co"], "cell": [[7.4136, 0.0, 0.0], [-1.2356, 7.573413, 0.0], [-1.215007, 3.408036, 18.323157]], "positions": [[-0.067203, 6.65582, 14.4804], [2.404531, 10.192868, 14.24551], [1.168076, 8.494569, 15.6095], [-0.068052, 4.400575, 15.412703], [2.405684, 10.302917, 16.717022], [1.169394, 6.214007, 16.538038], [-0.067504, 4.539859, 17.851389], [-0.069144, 8.039093, 17.649037], [2.375437, 2.948032, 0.647094], [2.382419, 6.443676, 0.453419], [1.145474, 4.765198, 1.766332], [-0.084707, 0.687246, 1.61219], [2.383736, 6.574128, 2.908473], [1.149723, 2.503004, 2.718905], [-0.082179, 0.783951, 4.084713], [2.348331, 4.405889, 3.8076], [3.643249, 8.357081, 13.221285], [1.165597, 4.833448, 13.306106], [-0.073691, 2.964775, 12.079652], [-0.0749, 6.555946, 12.071855], [1.151515, 4.813477, 10.876514], [1.142587, 8.333357, 10.897705], [2.390947, 6.636387, 9.659456], [1.156474, 2.605509, 9.920521], [1.145191, 8.420659, 8.475402], [-0.084936, 4.381499, 8.734422], [1.146522, 2.686038, 7.479708], [1.12732, 6.197359, 7.552286], [2.324129, 4.535838, 6.388077], [2.392858, 7.844965, 6.379074], [1.14214, 6.171819, 5.053448], [1.032424, 2.653697, 5.136468], [2.405593, 6.652157, 14.479614], [4.876067, 10.193396, 14.245956], [3.640288, 8.494011, 15.609856], [2.40342, 4.396624, 15.412535], [4.876777, 10.305432, 16.710726], [3.638982, 6.213528, 16.537289], [2.405039, 4.54183, 17.851239], [2.404963, 8.0319, 17.653216], [4.866514, 2.946323, 0.645063], [4.861097, 6.445139, 0.457311], [3.62139, 4.767609, 1.77267], [2.380985, 0.667713, 1.595928], [4.871231, 6.574826, 2.910398], [3.622167, 2.502747, 2.607886], [2.314313, 0.716486, 4.036938], [4.89845, 4.411072, 3.806522], [-1.298938, 8.361149, 13.209799], [3.6382, 4.829265, 13.309348], [2.391187, 2.976142, 12.098598], [2.395137, 6.553268, 12.066637], [3.629345, 4.824423, 10.877879], [3.627766, 8.332967, 10.901237], [4.863039, 6.633554, 9.663463], [3.626798, 2.596097, 9.993955], [3.637843, 8.423699, 8.475137], [2.377717, 4.415991, 8.779607], [3.62881, 2.736416, 7.720723], [3.638882, 6.187778, 7.559695], [4.92886, 4.537911, 6.381915], [4.865386, 8.021979, 6.288808], [3.624957, 6.142122, 5.053619], [3.626703, 2.57708, 5.22791], [4.877969, 6.654574, 14.480051], [-0.068718, 10.192918, 14.245785], [-1.302763, 8.496996, 15.601315], [4.87443, 4.400202, 15.411851], [-0.067306, 10.306621, 16.712279], [-1.302365, 6.215287, 16.546311], [4.879691, 4.539428, 17.852707], [4.877874, 8.037698, 17.647143], [-0.085143, 2.94886, 0.655827], [-0.090267, 6.445555, 0.461013], [6.098636, 4.752909, 1.761774], [4.860168, 0.667456, 1.591108], [-0.093748, 6.575536, 2.899578], [6.089783, 2.495662, 2.720734], [4.929535, 0.704072, 4.042802], [-0.088322, 4.380447, 3.852843], [1.174314, 8.358755, 13.21927], [6.110771, 4.833576, 13.30523], [4.875717, 2.975212, 12.09921], [4.87319, 6.552854, 12.069996], [6.105916, 4.811933, 10.878203], [-1.31671, 8.339841, 10.884434], [-0.084067, 6.617397, 9.665461], [6.09625, 2.601342, 9.919288], [-1.315268, 8.42828, 8.468963], [4.882416, 4.413666, 8.778193], [6.110879, 2.679125, 7.471752], [6.10883, 6.220354, 7.535102], [-0.085592, 4.48544, 6.311815], [-0.091049, 8.041307, 6.288716], [6.1013, 6.201269, 5.061322], [6.217984, 2.643081, 5.134433]]}}, {"cell": "clean Σ7(0001) twist boundary", "dft_version": "0.2.0", "k_mesh": [5, 5, 2], "energy_eV": -431046.17620130535, "stress_GPa": [[-1.3442, -0.006, 0.0108], [-0.006, -1.329, -0.0313], [0.0108, -0.0313, -3.2466]], "total_site_moment_bohr_magnetons": 160.09, "start_made_by": "relaxation in the learned potential PET-OMat", "start_angstrom": {"symbols": ["Co", "Co", "Co", "Co", "Co", "Co", "Co", "Co", "Co", "Co", "Co", "Co", "Co", "Co", "Co", "Co", "Co", "Co", "Co", "Co", "Co", "Co", "Co", "Co", "Co", "Co", "Co", "Co", "Co", "Co", "Co", "Co", "Co", "Co", "Co", "Co", "Co", "Co", "Co", "Co", "Co", "Co", "Co", "Co", "Co", "Co", "Co", "Co", "Co", "Co", "Co", "Co", "Co", "Co", "Co", "Co", "Co", "Co", "Co", "Co", "Co", "Co", "Co", "Co", "Co", "Co", "Co", "Co", "Co", "Co", "Co", "Co", "Co", "Co", "Co", "Co", "Co", "Co", "Co", "Co", "Co", "Co", "Co", "Co"], "cell": [[6.178, 2.140122, 0.0], [1.2356, 6.420366, 0.0], [1.2356, -3.56687, 24.167073]], "positions": [[3.109958, 3.232717, 21.205928], [8.099019, 4.728176, 19.216501], [3.102737, -1.06841, 21.168282], [1.842533, -1.735277, 19.167559], [4.30839, 1.082923, 21.205928], [3.066512, 0.329176, 19.167559], [5.570951, 3.195693, 21.205928], [4.329766, 2.503778, 19.193029], [5.565366, -1.063092, 21.180393], [5.607125, 4.547676, 19.216501], [6.792076, 1.072266, 21.168282], [5.461155, 0.375604, 19.216501], [8.036886, 3.227232, 21.168282], [6.844653, 2.497068, 19.167559], [0.62075, 0.366037, 1.018913], [8.038783, 4.641519, 23.182431], [1.853599, 2.504658, 1.017459], [1.856845, -1.771724, 23.183884], [3.093213, 4.64079, 1.018913], [3.09092, 0.359794, 23.183884], [4.332936, 6.784751, 1.018913], [4.329766, 2.503778, 23.198662], [4.329766, 2.503778, 1.002681], [4.326596, -1.777195, 23.182431], [5.568612, 4.647761, 1.017459], [5.56632, 0.366766, 23.182431], [6.802687, 6.77928, 1.017459], [6.805933, 2.502897, 23.183884], [0.560513, 0.27938, 4.984842], [5.549575, 1.774838, 2.995415], [1.814879, 2.510487, 5.033784], [0.622646, 1.780323, 3.033061], [3.198378, 4.631952, 4.984842], [1.867456, 3.935289, 3.033061], [3.052408, 0.459879, 4.984842], [3.094166, 6.070648, 3.02095], [4.329766, 2.503778, 5.008314], [3.088582, 1.811862, 2.995415], [5.593021, 4.678379, 5.033784], [4.351142, 3.924633, 2.995415], [6.816999, 6.742833, 5.033784], [5.556796, 6.075965, 3.033061], [1.35106, -1.677017, 15.078952], [6.196111, 0.234161, 17.068379], [4.862754, 3.838095, 15.116598], [3.460077, 3.582513, 17.117321], [7.140845, 2.893567, 15.078952], [5.698824, 2.717583, 17.117321], [3.261794, -0.125582, 15.078952], [1.858566, -0.349718, 17.091851], [6.800966, 5.357274, 15.104486], [4.126539, -1.165478, 17.068379], [2.90772, 2.2982, 15.116598], [7.609048, 4.162406, 17.068379], [5.218825, 1.375039, 15.116598], [3.830398, 1.211237, 17.117321], [2.564355, 4.742569, 11.098894], [6.095178, 0.264987, 13.102449], [4.855951, 3.824851, 11.100347], [3.448776, 3.620003, 13.100996], [7.151322, 2.913273, 11.098894], [5.736941, 2.708625, 13.100996], [3.273622, -0.144509, 11.098894], [1.858566, -0.349718, 13.086218], [6.800966, 5.357274, 11.115126], [5.38591, 5.152064, 13.102449], [2.922591, 2.298931, 11.100347], [1.508211, 2.094282, 13.102449], [5.210756, 1.387552, 11.100347], [3.803581, 1.182705, 13.100996], [2.463421, 4.773394, 7.132964], [7.308473, 6.684573, 9.122391], [4.829134, 3.796319, 7.084023], [3.440708, 3.632517, 9.084745], [1.050484, 0.84515, 7.132964], [5.751812, 2.709356, 9.084745], [4.532993, 6.173033, 7.132964], [1.858566, -0.349718, 9.096857], [6.800966, 5.357274, 7.109492], [5.397738, 5.133138, 9.122391], [2.960709, 2.289972, 7.084023], [1.518688, 2.113989, 9.122391], [5.199456, 1.425042, 7.084023], [3.796779, 1.169461, 9.084745]]}, "relaxed_by_dft_angstrom": {"symbols": ["Co", "Co", "Co", "Co", "Co", "Co", "Co", "Co", "Co", "Co", "Co", "Co", "Co", "Co", "Co", "Co", "Co", "Co", "Co", "Co", "Co", "Co", "Co", "Co", "Co", "Co", "Co", "Co", "Co", "Co", "Co", "Co", "Co", "Co", "Co", "Co", "Co", "Co", "Co", "Co", "Co", "Co", "Co", "Co", "Co", "Co", "Co", "Co", "Co", "Co", "Co", "Co", "Co", "Co", "Co", "Co", "Co", "Co", "Co", "Co", "Co", "Co", "Co", "Co", "Co", "Co", "Co", "Co", "Co", "Co", "Co", "Co", "Co", "Co", "Co", "Co", "Co", "Co", "Co", "Co", "Co", "Co", "Co", "Co"], "cell": [[6.178, 2.140122, 0.0], [1.2356, 6.420366, 0.0], [1.2356, -3.56687, 24.167073]], "positions": [[3.113488, 3.237392, 21.178122], [8.104955, 4.732617, 19.207993], [3.109112, -1.064983, 21.14821], [1.845696, -1.74068, 19.164713], [4.302576, 1.083643, 21.178122], [3.06961, 0.334617, 19.164713], [5.573234, 3.190298, 21.178122], [4.329766, 2.503778, 19.206269], [5.565366, -1.063092, 21.175832], [5.608003, 4.540315, 19.207993], [6.791856, 1.065032, 21.14821], [5.454341, 0.378523, 19.207993], [8.030731, 3.231041, 21.14821], [6.838393, 2.497031, 19.164713], [0.619379, 0.366729, 1.002921], [8.040153, 4.640826, 23.198422], [1.853692, 2.502887, 0.995248], [1.855358, -1.77269, 23.206095], [3.093298, 4.639257, 1.002921], [3.0925, 0.358989, 23.206095], [4.334221, 6.785591, 1.002921], [4.329766, 2.503778, 23.218346], [4.329766, 2.503778, 0.982997], [4.325311, -1.778036, 23.198422], [5.567032, 4.648567, 0.995248], [5.566234, 0.368299, 23.198422], [6.804175, 6.780246, 0.995248], [6.805841, 2.504668, 23.206095], [0.554578, 0.274939, 4.99335], [5.546044, 1.770163, 3.023222], [1.821139, 2.510525, 5.03663], [0.628802, 1.776515, 3.053133], [3.205192, 4.629032, 4.99335], [1.867677, 3.942524, 3.053133], [3.051529, 0.467241, 4.99335], [3.094166, 6.070648, 3.025511], [4.329766, 2.503778, 4.995074], [3.086298, 1.817257, 3.023222], [5.589923, 4.672939, 5.03663], [4.356956, 3.923913, 3.023222], [6.813837, 6.748235, 5.03663], [5.55042, 6.072539, 3.053133], [1.356725, -1.678507, 15.106758], [6.203522, 0.234343, 17.076887], [4.869883, 3.839346, 15.13667], [3.459219, 3.588715, 17.120167], [7.136722, 2.889405, 15.106758], [5.704623, 2.715225, 17.120167], [3.260251, -0.119931, 15.106758], [1.858566, -0.349718, 17.078611], [6.800966, 5.357274, 15.109048], [4.122676, -1.15915, 17.076887], [2.903072, 2.303748, 15.13667], [7.6055, 4.155896, 17.076887], [5.216344, 1.368239, 15.13667], [3.825457, 1.207394, 17.120167], [2.563706, 4.741177, 11.114885], [6.095826, 0.266379, 13.086458], [4.854928, 3.8263, 11.122559], [3.44701, 3.619842, 13.078785], [7.15044, 2.914531, 11.114885], [5.737685, 2.710235, 13.078785], [3.275152, -0.144374, 11.114885], [1.858566, -0.349718, 13.066533], [6.800966, 5.357274, 11.13481], [5.384381, 5.15193, 13.086458], [2.921848, 2.29732, 11.122559], [1.509092, 2.093025, 13.086458], [5.212523, 1.387713, 11.122559], [3.804604, 1.181256, 13.078785], [2.45601, 4.773212, 7.124457], [7.302807, 6.686062, 9.094585], [4.834076, 3.800162, 7.081176], [3.443188, 3.639317, 9.064674], [1.054032, 0.851659, 7.124457], [5.756461, 2.703808, 9.064674], [4.536856, 6.166706, 7.124457], [1.858566, -0.349718, 9.092295], [6.800966, 5.357274, 7.122733], [5.399281, 5.127486, 9.094585], [2.95491, 2.292331, 7.081176], [1.52281, 2.118151, 9.094585], [5.200313, 1.418841, 7.081176], [3.78965, 1.168209, 9.064674]]}}, {"cell": "Σ7(0001) twist boundary with one Bi", "site": "in place of one Co, 0.4 Å from site 1, with like sites only 2.26 Å apart, 10 neighbours at 2.47–2.61 Å and the next at 3.28", "energy_from_the_grain_eV": -0.196, "dft_version": "0.2.0", "k_mesh": [5, 5, 2], "energy_eV": -438323.0484792587, "stress_GPa": [[-4.3283, 0.0001, 0.0306], [0.0001, -4.3158, 0.0259], [0.0306, 0.0259, -6.248]], "total_site_moment_bohr_magnetons": 156.56, "start_made_by": "relaxation in the learned potential PET-OMat", "start_angstrom": {"symbols": ["Co", "Co", "Co", "Co", "Co", "Co", "Co", "Co", "Co", "Co", "Co", "Co", "Co", "Co", "Co", "Co", "Co", "Co", "Co", "Co", "Co", "Co", "Co", "Co", "Co", "Co", "Co", "Co", "Bi", "Co", "Co", "Co", "Co", "Co", "Co", "Co", "Co", "Co", "Co", "Co", "Co", "Co", "Co", "Co", "Co", "Co", "Co", "Co", "Co", "Co", "Co", "Co", "Co", "Co", "Co", "Co", "Co", "Co", "Co", "Co", "Co", "Co", "Co", "Co", "Co", "Co", "Co", "Co", "Co", "Co", "Co", "Co", "Co", "Co", "Co", "Co", "Co", "Co", "Co", "Co", "Co", "Co", "Co", "Co"], "cell": [[6.178, 2.140122, 0.0], [1.2356, 6.420366, 0.0], [1.2356, -3.56687, 24.167073]], "positions": [[3.276506, 3.426429, 21.157365], [8.238616, 4.888771, 19.161012], [3.292177, -0.875811, 21.146193], [2.062916, -1.610165, 19.166676], [4.47838, 1.281621, 21.138459], [3.205465, 0.490568, 19.205421], [5.739482, 3.401974, 21.128804], [4.468897, 2.705454, 19.182761], [5.755731, -0.837008, 21.161707], [5.852354, 4.821561, 19.199757], [6.995501, 1.275548, 21.136538], [5.700666, 0.673892, 19.199757], [8.200249, 3.438798, 21.136538], [6.973512, 2.70834, 19.156708], [0.800404, 0.568951, 0.964427], [8.216866, 4.845847, 23.173156], [2.044309, 2.715062, 0.939062], [2.034129, -1.571952, 23.179375], [3.276959, 4.83682, 0.945281], [3.271196, 0.566849, 23.163096], [4.523827, 7.000333, 0.94708], [4.510214, 2.709467, 23.176848], [4.497836, 2.71008, 0.941589], [4.509492, -1.57531, 23.156877], [5.726199, 4.855969, 0.940861], [5.745244, 0.573002, 23.156877], [6.983691, 6.97206, 0.940861], [6.979682, 2.710151, 23.16408], [0.79584, 0.563817, 5.008542], [5.675815, 1.948883, 2.905083], [2.060371, 2.834562, 5.022596], [0.804451, 2.068066, 2.897349], [3.380664, 4.768022, 5.028261], [2.058797, 4.167377, 2.993657], [3.398533, 0.623904, 5.032559], [3.341286, 6.239831, 2.881835], [4.390968, 2.659803, 5.006512], [3.23843, 2.006256, 3.001391], [5.636046, 4.928415, 5.026894], [4.52545, 4.103542, 3.001391], [6.955205, 6.860387, 5.026894], [5.737798, 6.271824, 2.998197], [1.173328, -1.870827, 15.156124], [5.962987, -0.044834, 17.085667], [4.692942, 3.611564, 15.148391], [3.272121, 3.427959, 17.127392], [6.975653, 2.704219, 15.127741], [5.609204, 2.484752, 17.117766], [3.092557, -0.318485, 15.146432], [1.681583, -0.51308, 17.101682], [6.606448, 5.139791, 15.123185], [3.867901, -1.441975, 17.085667], [2.725203, 2.109473, 15.148391], [7.472789, 4.004476, 17.123431], [5.058294, 1.162564, 15.138699], [3.69344, 1.054132, 17.080002], [2.382402, 4.527022, 11.167104], [5.924458, 0.057068, 13.125958], [4.67531, 3.640571, 11.173324], [3.27121, 3.421594, 13.117941], [6.978893, 2.709638, 11.17238], [5.565555, 2.508235, 13.106706], [3.105084, -0.347327, 11.173057], [1.683982, -0.556259, 13.109232], [6.621923, 5.15964, 11.17675], [5.208919, 4.949091, 13.125958], [2.7588, 2.096118, 11.173324], [1.335413, 1.893274, 13.112925], [5.037613, 1.173004, 11.179277], [3.628089, 0.978671, 13.119739], [2.343554, 4.52015, 7.133535], [7.138405, 6.501408, 9.118148], [4.69032, 3.674792, 7.139199], [3.275456, 3.428556, 9.10355], [0.805324, 0.574769, 7.432528], [5.528004, 2.497604, 9.184015], [4.327221, 6.004727, 7.13279], [1.707717, -0.590425, 9.199528], [6.683383, 5.176886, 7.154539], [5.240339, 4.944919, 9.118148], [2.776785, 2.076346, 7.139199], [1.356375, 1.936333, 9.176281], [4.991037, 1.211241, 7.138454], [3.606928, 0.953644, 9.125882]]}, "relaxed_by_dft_angstrom": {"symbols": ["Co", "Co", "Co", "Co", "Co", "Co", "Co", "Co", "Co", "Co", "Co", "Co", "Co", "Co", "Co", "Co", "Co", "Co", "Co", "Co", "Co", "Co", "Co", "Co", "Co", "Co", "Co", "Co", "Bi", "Co", "Co", "Co", "Co", "Co", "Co", "Co", "Co", "Co", "Co", "Co", "Co", "Co", "Co", "Co", "Co", "Co", "Co", "Co", "Co", "Co", "Co", "Co", "Co", "Co", "Co", "Co", "Co", "Co", "Co", "Co", "Co", "Co", "Co", "Co", "Co", "Co", "Co", "Co", "Co", "Co", "Co", "Co", "Co", "Co", "Co", "Co", "Co", "Co", "Co", "Co", "Co", "Co", "Co", "Co"], "cell": [[6.178, 2.140122, 0.0], [1.2356, 6.420366, 0.0], [1.2356, -3.56687, 24.167073]], "positions": [[3.270814, 3.419752, 21.166295], [8.242799, 4.884444, 19.154968], [3.286886, -0.878125, 21.16155], [2.05301, -1.61769, 19.151915], [4.484427, 1.273611, 21.163505], [3.200355, 0.472886, 19.198413], [5.728563, 3.399948, 21.149304], [4.458444, 2.710821, 19.15617], [5.748386, -0.839859, 21.160875], [5.857677, 4.828205, 19.197794], [7.001265, 1.277287, 21.147574], [5.697161, 0.673469, 19.200508], [8.203985, 3.440149, 21.148019], [6.979358, 2.705133, 19.17759], [0.800097, 0.566071, 0.978428], [8.211271, 4.840236, 23.164388], [2.045335, 2.713439, 0.957965], [2.031665, -1.570395, 23.164386], [3.272443, 4.8344, 0.957442], [3.267694, 0.566373, 23.130805], [4.52402, 7.002086, 0.960246], [4.511371, 2.706566, 23.164273], [4.495789, 2.710703, 0.957645], [4.506252, -1.577388, 23.130614], [5.720289, 4.853319, 0.96021], [5.743939, 0.566698, 23.130681], [6.982435, 6.963599, 0.960788], [6.97736, 2.705178, 23.145186], [0.804856, 0.571153, 4.991555], [5.673259, 1.953514, 2.860617], [2.05978, 2.839656, 5.045982], [0.800579, 2.076903, 2.860127], [3.374836, 4.767466, 5.045542], [2.062931, 4.172409, 2.990688], [3.397568, 0.603487, 5.032647], [3.342678, 6.232831, 2.860447], [4.38824, 2.664166, 5.042767], [3.225571, 1.997272, 2.991423], [5.655756, 4.938753, 5.029928], [4.527279, 4.092882, 2.991866], [6.949955, 6.869028, 5.027018], [5.742657, 6.274539, 2.981423], [1.173795, -1.859558, 15.14472], [5.954823, -0.046464, 17.084599], [4.692052, 3.606528, 15.146603], [3.275954, 3.42322, 17.109116], [6.981453, 2.71144, 15.128085], [5.613092, 2.496142, 17.129825], [3.099504, -0.318901, 15.128875], [1.67505, -0.505237, 17.125639], [6.606195, 5.144515, 15.131065], [3.872029, -1.438458, 17.082123], [2.724801, 2.106449, 15.146156], [7.478011, 4.00293, 17.125907], [5.063964, 1.168754, 15.131434], [3.706525, 1.058873, 17.084671], [2.382812, 4.528714, 11.166222], [5.924267, 0.058376, 13.135072], [4.677761, 3.643358, 11.165858], [3.275145, 3.424644, 13.127665], [6.981258, 2.710696, 11.159696], [5.564935, 2.513057, 13.11142], [3.103098, -0.335055, 11.173372], [1.683443, -0.556708, 13.11128], [6.615913, 5.154878, 11.173067], [5.212652, 4.953134, 13.135106], [2.763176, 2.099293, 11.165863], [1.340645, 1.896782, 13.111219], [5.047225, 1.172027, 11.172562], [3.630137, 0.982289, 13.135075], [2.349073, 4.515836, 7.133104], [7.140902, 6.51018, 9.128676], [4.683819, 3.671529, 7.133856], [3.27302, 3.421965, 9.092916], [0.801146, 0.565541, 7.459477], [5.513717, 2.502355, 9.195511], [4.318403, 6.016245, 7.138547], [1.714294, -0.596934, 9.195527], [6.679369, 5.168923, 7.138548], [5.248577, 4.949935, 9.129372], [2.782735, 2.071828, 7.137129], [1.3548, 1.940693, 9.196241], [4.996186, 1.216426, 7.13724], [3.608315, 0.947795, 9.130365]]}}, {"cell": "Σ7(0001) twist boundary with one Bi", "site": "in place of one Co, 0.0 Å from site 3, 12 neighbours at 2.53–2.65 Å and the next at 3.48", "energy_from_the_grain_eV": 0.168, "dft_version": "0.2.0", "k_mesh": [5, 5, 2], "energy_eV": -438322.67562881665, "stress_GPa": [[-4.5524, -0.0094, 0.0078], [-0.0094, -4.5316, -0.0108], [0.0078, -0.0108, -6.4181]], "total_site_moment_bohr_magnetons": 156.53, "start_made_by": "relaxation in the learned potential PET-OMat", "start_angstrom": {"symbols": ["Co", "Co", "Co", "Co", "Co", "Co", "Co", "Co", "Co", "Co", "Co", "Co", "Co", "Co", "Co", "Co", "Co", "Co", "Co", "Co", "Co", "Co", "Co", "Co", "Co", "Co", "Co", "Co", "Co", "Co", "Co", "Co", "Co", "Co", "Co", "Co", "Bi", "Co", "Co", "Co", "Co", "Co", "Co", "Co", "Co", "Co", "Co", "Co", "Co", "Co", "Co", "Co", "Co", "Co", "Co", "Co", "Co", "Co", "Co", "Co", "Co", "Co", "Co", "Co", "Co", "Co", "Co", "Co", "Co", "Co", "Co", "Co", "Co", "Co", "Co", "Co", "Co", "Co", "Co", "Co", "Co", "Co", "Co", "Co"], "cell": [[6.178, 2.140122, 0.0], [1.2356, 6.420366, 0.0], [1.2356, -3.56687, 24.167073]], "positions": [[3.116087, 3.238357, 21.153571], [8.109085, 4.737145, 19.197122], [3.112439, -1.065216, 21.122457], [1.848685, -1.738881, 19.155541], [4.304559, 1.084598, 21.153571], [3.070675, 0.335491, 19.155541], [5.575534, 3.190724, 21.153571], [4.33206, 2.50456, 19.197654], [5.56766, -1.06231, 21.152784], [5.612623, 4.537633, 19.197122], [6.792754, 1.065426, 21.122457], [5.452472, 0.379022, 19.197122], [8.033387, 3.233225, 21.122457], [6.84122, 2.496702, 19.155541], [0.624976, 0.381069, 0.939815], [8.042243, 4.640456, 23.15937], [1.846714, 2.501923, 0.939344], [1.855558, -1.770339, 23.16089], [3.082199, 4.63612, 0.939815], [3.094482, 0.357173, 23.16089], [4.346605, 6.776733, 0.939815], [4.33206, 2.50456, 23.175992], [4.33206, 2.50456, 0.935038], [4.326709, -1.776502, 23.15937], [5.572449, 4.658251, 0.939344], [5.569627, 0.36948, 23.15937], [6.812617, 6.773872, 0.939344], [6.81054, 2.506479, 23.16089], [0.687416, 0.302389, 4.917092], [5.599446, 1.754064, 2.893614], [1.735684, 2.463872, 5.079384], [0.614693, 1.796214, 3.01676], [3.119119, 4.729534, 4.917092], [1.86179, 3.919641, 3.01676], [3.011646, 0.341635, 4.917092], [3.09646, 6.07143, 2.915179], [4.33206, 2.50456, 5.065698], [3.048419, 1.782218, 2.893614], [5.595012, 4.773431, 5.079384], [4.348315, 3.977396, 2.893614], [6.901085, 6.696741, 5.079384], [5.577299, 6.078067, 3.01676], [1.360272, -1.678076, 15.129837], [6.20942, 0.234218, 17.085815], [4.872589, 3.840919, 15.158447], [3.462449, 3.588518, 17.126604], [7.138086, 2.889278, 15.129837], [5.705601, 2.715686, 17.126604], [3.262222, -0.117889, 15.129837], [1.86086, -0.348936, 17.085195], [6.80326, 5.358056, 15.13286], [4.123953, -1.154794, 17.085815], [2.904475, 2.304491, 15.158447], [7.605207, 4.15401, 17.085815], [5.219117, 1.368269, 15.158447], [3.82813, 1.209475, 17.126604], [2.566106, 4.750653, 11.171004], [6.099853, 0.265666, 13.125687], [4.860803, 3.830122, 11.181929], [3.4495, 3.62101, 13.116424], [7.160209, 2.910873, 11.171004], [5.740215, 2.710654, 13.116424], [3.269864, -0.147846, 11.171004], [1.86086, -0.348936, 13.109558], [6.80326, 5.358056, 11.189143], [5.387102, 5.15496, 13.125687], [2.919719, 2.299683, 11.181929], [1.509225, 2.093053, 13.125687], [5.215658, 1.383874, 11.181929], [3.806466, 1.182015, 13.116424], [2.492334, 4.757775, 7.142004], [7.327251, 6.675556, 9.156035], [4.863167, 3.864889, 7.276233], [3.44184, 3.644438, 9.158013], [1.025265, 0.831079, 7.142004], [5.764334, 2.705574, 9.158013], [4.53618, 6.205069, 7.142004], [1.86086, -0.348936, 9.120613], [6.80326, 5.358056, 7.169608], [5.400274, 5.153094, 9.156035], [2.888427, 2.284347, 7.276233], [1.504254, 2.105394, 9.156035], [5.244586, 1.364443, 7.276233], [3.790007, 1.163667, 9.158013]]}, "relaxed_by_dft_angstrom": {"symbols": ["Co", "Co", "Co", "Co", "Co", "Co", "Co", "Co", "Co", "Co", "Co", "Co", "Co", "Co", "Co", "Co", "Co", "Co", "Co", "Co", "Co", "Co", "Co", "Co", "Co", "Co", "Co", "Co", "Co", "Co", "Co", "Co", "Co", "Co", "Co", "Co", "Bi", "Co", "Co", "Co", "Co", "Co", "Co", "Co", "Co", "Co", "Co", "Co", "Co", "Co", "Co", "Co", "Co", "Co", "Co", "Co", "Co", "Co", "Co", "Co", "Co", "Co", "Co", "Co", "Co", "Co", "Co", "Co", "Co", "Co", "Co", "Co", "Co", "Co", "Co", "Co", "Co", "Co", "Co", "Co", "Co", "Co", "Co", "Co"], "cell": [[6.178, 2.140122, 0.0], [1.2356, 6.420366, 0.0], [1.2356, -3.56687, 24.167073]], "positions": [[3.114597, 3.23492, 21.170832], [8.110271, 4.746567, 19.193173], [3.111506, -1.06421, 21.131208], [1.84699, -1.735347, 19.152537], [4.308281, 1.085025, 21.170832], [3.068462, 0.332257, 19.152537], [5.573302, 3.193733, 21.170832], [4.33206, 2.50456, 19.193219], [5.56766, -1.06231, 21.174341], [5.62019, 4.531895, 19.193173], [6.794091, 1.065731, 21.131208], [5.443719, 0.375339, 19.193173], [8.032982, 3.231914, 21.131208], [6.845128, 2.496403, 19.152537], [0.631029, 0.386661, 0.961396], [8.045353, 4.636682, 23.146092], [1.841992, 2.503689, 0.956771], [1.853353, -1.770393, 23.134305], [3.07433, 4.638567, 0.961396], [3.095631, 0.355291, 23.134305], [4.348421, 6.768696, 0.961396], [4.33206, 2.50456, 23.15998], [4.33206, 2.50456, 0.948932], [4.321886, -1.777308, 23.146092], [5.57634, 4.661457, 0.956771], [5.571341, 0.37406, 23.146092], [6.813448, 6.768899, 0.956771], [6.811596, 2.508415, 23.134305], [0.681511, 0.27547, 4.967011], [5.609341, 1.746494, 2.849824], [1.711091, 2.452146, 5.086672], [0.603135, 1.791303, 3.006794], [3.145383, 4.73788, 4.967011], [1.871821, 3.912088, 3.006794], [2.991287, 0.360207, 4.967011], [3.09646, 6.07143, 2.927312], [4.33206, 2.50456, 5.023917], [3.036915, 1.777435, 2.849824], [5.597153, 4.800592, 5.086672], [4.349924, 3.98975, 2.849824], [6.923536, 6.681306, 5.086672], [5.578824, 6.090532, 3.006794], [1.359592, -1.678592, 15.125189], [6.212887, 0.232005, 17.086812], [4.871583, 3.840321, 15.157116], [3.463611, 3.587725, 17.130795], [7.137979, 2.890124, 15.125189], [5.704333, 2.715076, 17.130795], [3.263009, -0.118219, 15.125189], [1.86086, -0.348936, 17.08952], [6.80326, 5.358056, 15.132794], [4.124136, -1.150685, 17.086812], [2.905495, 2.30392, 15.157116], [7.601557, 4.152115, 17.086812], [5.219102, 1.369438, 15.157116], [3.828236, 1.210878, 17.130795], [2.565708, 4.749, 11.169351], [6.100225, 0.265929, 13.130584], [4.861655, 3.825825, 11.171028], [3.450217, 3.620834, 13.118943], [7.158978, 2.912045, 11.169351], [5.739704, 2.710121, 13.118943], [3.271494, -0.147366, 11.169351], [1.86086, -0.348936, 13.114449], [6.80326, 5.358056, 11.188028], [5.386688, 5.15515, 13.130584], [2.923013, 2.30257, 11.171028], [1.509267, 2.092599, 13.130584], [5.211512, 1.385284, 11.171028], [3.806259, 1.182724, 13.118943], [2.491929, 4.763433, 7.158342], [7.329664, 6.677236, 9.161295], [4.854696, 3.862191, 7.243367], [3.441753, 3.637016, 9.149156], [1.030368, 0.828601, 7.158342], [5.757949, 2.70936, 9.149156], [4.531484, 6.201888, 7.158342], [1.86086, -0.348936, 9.119956], [6.80326, 5.358056, 7.190071], [5.397615, 5.154345, 9.161295], [2.894999, 2.27836, 7.243367], [1.504501, 2.102464, 9.161295], [5.246485, 1.373128, 7.243367], [3.796478, 1.167303, 9.149156]]}}, {"cell": "Σ7(0001) twist boundary with one Bi", "site": "in place of one Co, 0.0 Å from site 6, with like sites only 2.42 Å apart, 12 neighbours at 2.56–2.63 Å and the next at 3.47", "energy_from_the_grain_eV": 0.198, "dft_version": "0.2.0", "k_mesh": [5, 5, 2], "energy_eV": -438322.65127958305, "stress_GPa": [[-4.6333, -0.0042, -0.043], [-0.0042, -4.6868, -0.0648], [-0.043, -0.0648, -6.3207]], "total_site_moment_bohr_magnetons": 156.63, "start_made_by": "relaxation in the learned potential PET-OMat", "start_angstrom": {"symbols": ["Co", "Co", "Co", "Co", "Co", "Co", "Co", "Co", "Co", "Co", "Co", "Co", "Co", "Co", "Co", "Co", "Co", "Co", "Co", "Co", "Co", "Co", "Co", "Co", "Co", "Co", "Co", "Co", "Co", "Co", "Co", "Co", "Co", "Co", "Co", "Co", "Co", "Co", "Co", "Co", "Co", "Co", "Co", "Co", "Co", "Co", "Co", "Co", "Co", "Co", "Co", "Co", "Co", "Co", "Co", "Co", "Co", "Co", "Co", "Co", "Co", "Co", "Co", "Co", "Co", "Bi", "Co", "Co", "Co", "Co", "Co", "Co", "Co", "Co", "Co", "Co", "Co", "Co", "Co", "Co", "Co", "Co", "Co", "Co"], "cell": [[6.178, 2.140122, 0.0], [1.2356, 6.420366, 0.0], [1.2356, -3.56687, 24.167073]], "positions": [[3.108892, 3.246198, 21.207656], [8.092064, 4.749365, 19.250901], [3.10319, -1.05484, 21.176675], [1.841665, -1.732709, 19.204218], [4.296458, 1.09211, 21.207047], [3.062156, 0.345875, 19.197322], [5.568182, 3.198213, 21.208989], [4.323634, 2.511954, 19.248724], [5.558053, -1.053883, 21.207285], [5.598714, 4.546097, 19.250808], [6.785558, 1.072383, 21.177308], [5.445063, 0.387251, 19.244451], [8.027524, 3.241082, 21.179315], [6.836248, 2.5076, 19.214215], [0.615303, 0.372674, 1.008693], [8.034945, 4.647969, 23.216927], [1.849887, 2.508292, 1.001755], [1.850275, -1.765476, 23.223764], [3.089771, 4.645144, 1.008879], [3.087521, 0.365515, 23.224528], [4.330823, 6.791555, 1.008841], [4.324363, 2.510222, 23.236541], [4.325579, 2.509472, 0.988488], [4.319471, -1.771361, 23.216705], [5.563898, 4.654751, 1.000943], [5.560948, 0.375697, 23.216915], [6.800227, 6.78537, 1.00105], [6.801108, 2.511304, 23.223751], [0.549974, 0.274051, 4.974556], [5.541621, 1.7723, 3.016141], [1.819012, 2.513918, 5.020378], [0.625362, 1.779995, 3.048315], [3.20622, 4.630056, 4.971299], [1.864555, 3.945979, 3.046089], [3.045464, 0.470572, 4.981601], [3.090985, 6.075063, 3.018783], [4.32899, 2.506473, 4.978052], [3.083048, 1.821153, 3.018813], [5.588987, 4.675238, 5.023226], [4.355461, 3.926628, 3.015956], [6.810688, 6.748131, 5.018351], [5.545493, 6.076095, 3.048573], [1.371875, -1.671716, 15.141361], [6.22164, 0.234207, 17.13363], [4.850605, 3.776012, 15.273453], [3.454349, 3.575875, 17.176614], [7.129684, 2.8869, 15.141492], [5.715733, 2.690248, 17.173549], [3.223321, -0.063103, 15.242915], [1.858943, -0.35988, 17.126997], [6.877669, 5.357515, 15.246088], [4.135429, -1.173627, 17.119719], [2.915605, 2.303959, 15.178061], [7.633758, 4.124631, 17.134767], [5.23334, 1.351116, 15.168933], [3.847111, 1.203509, 17.165059], [2.581098, 4.750831, 11.089694], [6.184801, 0.310783, 13.088677], [4.83413, 3.756137, 10.994241], [3.367982, 3.566896, 13.080712], [7.145308, 2.912152, 11.089971], [5.752378, 2.609839, 13.082521], [3.242086, -0.091764, 10.989484], [1.783948, -0.312825, 13.070446], [6.881622, 5.361512, 11.009523], [5.395655, 5.146251, 13.091767], [2.930465, 2.292855, 11.089572], [1.604948, 2.036101, 13.091077], [5.227783, 1.3697, 11.098743], [3.813989, 1.275869, 13.085531], [2.462971, 4.775679, 7.088733], [7.317215, 6.692418, 9.053757], [4.841042, 3.798644, 7.059049], [3.435952, 3.639051, 9.022927], [1.060781, 0.853531, 7.08882], [5.768372, 2.693892, 9.026038], [4.54675, 6.166267, 7.099151], [1.857128, -0.348837, 9.05116], [6.808934, 5.358034, 7.098948], [5.407936, 5.127387, 9.067539], [2.96182, 2.292129, 7.049659], [1.537955, 2.103251, 9.052098], [5.207674, 1.419443, 7.049411], [3.805859, 1.178654, 9.02357]]}, "relaxed_by_dft_angstrom": {"symbols": ["Co", "Co", "Co", "Co", "Co", "Co", "Co", "Co", "Co", "Co", "Co", "Co", "Co", "Co", "Co", "Co", "Co", "Co", "Co", "Co", "Co", "Co", "Co", "Co", "Co", "Co", "Co", "Co", "Co", "Co", "Co", "Co", "Co", "Co", "Co", "Co", "Co", "Co", "Co", "Co", "Co", "Co", "Co", "Co", "Co", "Co", "Co", "Co", "Co", "Co", "Co", "Co", "Co", "Co", "Co", "Co", "Co", "Co", "Co", "Co", "Co", "Co", "Co", "Co", "Co", "Bi", "Co", "Co", "Co", "Co", "Co", "Co", "Co", "Co", "Co", "Co", "Co", "Co", "Co", "Co", "Co", "Co", "Co", "Co"], "cell": [[6.178, 2.140122, 0.0], [1.2356, 6.420366, 0.0], [1.2356, -3.56687, 24.167073]], "positions": [[3.115821, 3.241676, 21.218849], [8.108158, 4.741443, 19.257371], [3.110377, -1.059992, 21.188782], [1.854744, -1.736343, 19.209092], [4.304064, 1.086698, 21.219053], [3.070924, 0.340139, 19.209796], [5.573711, 3.190359, 21.226443], [4.335232, 2.508026, 19.254994], [5.56779, -1.057997, 21.219727], [5.623368, 4.533909, 19.274943], [6.794622, 1.066895, 21.187171], [5.453454, 0.378417, 19.25611], [8.032513, 3.234376, 21.18802], [6.84449, 2.495483, 19.217753], [0.617603, 0.369504, 1.016998], [8.040217, 4.642484, 23.216341], [1.851396, 2.504538, 1.008059], [1.85524, -1.769812, 23.221721], [3.091689, 4.640309, 1.015975], [3.091215, 0.360997, 23.223513], [4.334928, 6.787234, 1.015276], [4.327975, 2.505927, 23.237063], [4.327797, 2.505998, 0.992948], [4.323645, -1.775805, 23.215857], [5.567145, 4.650678, 1.007044], [5.56543, 0.372371, 23.215931], [6.802804, 6.780767, 1.008233], [6.806461, 2.506241, 23.222474], [0.553581, 0.260287, 4.96036], [5.542842, 1.768449, 3.005144], [1.819364, 2.512298, 5.016886], [0.625359, 1.777467, 3.043068], [3.2171, 4.628034, 4.961602], [1.866995, 3.941495, 3.039306], [3.04666, 0.472134, 4.97316], [3.093687, 6.070847, 3.01417], [4.331869, 2.50496, 4.976714], [3.084559, 1.817092, 3.008932], [5.5933, 4.670338, 5.029721], [4.359251, 3.922875, 3.005275], [6.810667, 6.74251, 5.012237], [5.548069, 6.070413, 3.043487], [1.366862, -1.662341, 15.135505], [6.215995, 0.246757, 17.140947], [4.849067, 3.796868, 15.28303], [3.444753, 3.576918, 17.182545], [7.126137, 2.901948, 15.136601], [5.708915, 2.700709, 17.185552], [3.226601, -0.063729, 15.247439], [1.851429, -0.349191, 17.140896], [6.855926, 5.369187, 15.268226], [4.118296, -1.162339, 17.167644], [2.912143, 2.310961, 15.161769], [7.619623, 4.137909, 17.147681], [5.221127, 1.360587, 15.161969], [3.835578, 1.215309, 17.18563], [2.584567, 4.75315, 11.074836], [6.193021, 0.308447, 13.107068], [4.838591, 3.754989, 10.942559], [3.380316, 3.564171, 13.09117], [7.140294, 2.91668, 11.076599], [5.737762, 2.599589, 13.099433], [3.241375, -0.103638, 10.940654], [1.772932, -0.295745, 13.091669], [6.875151, 5.365393, 10.961014], [5.392235, 5.148993, 13.105431], [2.929195, 2.290356, 11.072902], [1.596589, 2.056762, 13.108061], [5.223229, 1.363655, 11.083581], [3.794711, 1.26811, 13.095294], [2.446699, 4.793654, 7.06071], [7.317789, 6.690804, 9.057053], [4.825844, 3.796161, 7.051587], [3.428872, 3.643797, 9.02315], [1.063166, 0.867331, 7.060411], [5.763473, 2.693025, 9.027094], [4.540179, 6.164083, 7.086123], [1.847405, -0.345509, 9.051603], [6.809856, 5.363118, 7.083133], [5.403934, 5.135535, 9.061551], [2.965729, 2.28965, 7.032348], [1.531355, 2.099834, 9.058314], [5.205574, 1.431268, 7.025562], [3.804615, 1.186062, 9.028337]]}}], "run_times": ["r²SCAN lattice constants in the DFT code (2 atoms): 114 s on 16 vCPUs (AMD EPYC).", "r²SCAN equation of state in the DFT code (2 atoms): 35 s on 16 vCPUs (AMD EPYC).", "vibrations with the learned potential PET-OMat (96 atoms): 72 s on 16 vCPUs (AMD EPYC).", "search for sites, and vibrations, with the learned potential PET-OMat, 4 runs (80 to 96 atoms): 91 to 270 s each on 16 vCPUs (AMD EPYC).", "r²SCAN relaxation, 13 runs (80 to 96 atoms): 153 to 2,961 s each on 60 vCPUs (AMD EPYC).", "search for the boundary's structure with the learned potential PET-OMat, 3 runs (80 to 96 atoms): 78 to 117 s each on 16 vCPUs (Intel Xeon).", "r²SCAN relaxation (84 atoms): 2,105 s on 16 vCPUs (Intel Xeon)."]}